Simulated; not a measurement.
{"series": "the Ga vacancy in a stack of Al₀.₂₅Ga₀.₇₅N on GaN(0001), by its depth at interface 1, the Ga face, (0001), of GaN under Al₀.₂₅Ga₀.₇₅N", "what_changes": "its depth, and with it the local bonds and strain, and the potential of any built-in field, which in a glass is an accident of this small cell", "about": "These values are gathered from the members' own records, and the series may have further members that aren't given here. A pair of members is compared in the methods that have both. The methods disagree on it if two put it in opposite orders, each by more than any stated margin, and it's otherwise too close to tell if one is within that margin. Signs are counted likewise. A percentage is null where the mean size is within the margin. Agreement between methods doesn't show that they're right.", "quantities": [{"quantity": "the level +4/+3, in eV over the valence edge of GaN", "methods_and_checks": ["Plane-wave PAW DFT, with waves that fade out about a cutoff of 510 eV and end at 561, the one k-point (¼, ¼, ¼) and 0.01 eV of Gaussian smearing. The meta-GGA r²SCAN and the screened hybrid HSE06 each relaxed all the atoms, at a fixed lattice. Each cell is a periodic stack of 200 to 350 atoms or so, and a charge's images are corrected for in a model of layered dielectrics. Each charge has the lowest form that a search found near that site with the charge kept at the defect. Where a level lies outside the stack's gap, one of its charges is only metastable, and may lie several eV over a form that gives its carrier to the bands. A layer's band edges are calculated apart, in the same functional on a k-mesh, and lined up by the potential at its inner atoms. They are the bulk material's, and lack a thin layer's confinement, though a monolayer's are those of the lone sheet. A crystal's have r²SCAN's shift from spin–orbit coupling, which nothing else has, and a glass's lie in the tails of its bands. Against 10 measured levels of dangling bonds at Si and SiC under SiO₂, HSE06 was 0.58 eV off on average (28% of the gap). That failed our check, as it did no better between like cases than predicting no change. On Si its +1/0 levels were on average 0.31 eV too low (28%), and its 0/−1 levels 0.13 eV too high (12%). On SiC those of a C adatom over a second-layer C, which may not be the measured centre, were 2.01 eV too high (62%). Against 46 measured levels of main-group defects in bulk crystals, placed in the middle of such stacks' channels, HSE06 gave a value for 43, and was 0.13 eV off on average (7% of the gap). That missed our marks, but beat predicting no change between like cases. Against 24 measured levels of transition metals placed likewise, HSE06 was 0.18 eV off on average (13% of the gap). That passed our check. Against 7 measured valence offsets of heterojunctions, HSE06 was 0.12 eV off on average (23% of their size). That missed our marks, but beat predicting no change between like cases. HSE06's isotropic hyperfine couplings were a median of 22% from 9 measured ones. That missed our marks, but beat predicting no change between like cases."], "members": [{"member": "6.2 Å into the GaN from interface 1, the Ga face, (0001), of GaN under Al₀.₂₅Ga₀.₇₅N (at Ga85, which was bonded to four N)", "note": "In HSE06's charge +4, +3 and +2 a neighbouring N has moved into the vacant site and left its own, which makes another defect. So a level between such a charge and another joins two different defects. In charge +3 the atoms ended in different forms in HSE06 and r²SCAN, so part of their difference is one of structure. ", "HSE06": 0.09, "HISS": 0.69, "TASK": -0.24, "r²SCAN": -0.4}, {"member": "3.6 Å into the GaN from interface 1, the Ga face, (0001), of GaN under Al₀.₂₅Ga₀.₇₅N (at Ga127, which was bonded to four N)", "note": "In HSE06's charge +4, +3 and +2 a neighbouring N has moved into the vacant site and left its own, which makes another defect. So a level between such a charge and another joins two different defects. In HSE06 these atoms have left their sites in the clean stack, by up to 3.0 Å: in charge +4, N99. The energies and levels of such a charge include that rearrangement. In charge +4 the atoms ended in different forms in HSE06 and r²SCAN, so part of their difference is one of structure. ", "HSE06": 0.15, "HISS": 0.35, "TASK": -0.62, "r²SCAN": -0.42}, {"member": "1.6 Å into the Al₀.₂₅Ga₀.₇₅N from interface 1, the Ga face, (0001), of GaN under Al₀.₂₅Ga₀.₇₅N (at Ga182, which was bonded to four N)", "note": "In HSE06's charge +4, +3 and +2 a neighbouring N has moved into the vacant site and left its own, which makes another defect. So a level between such a charge and another joins two different defects.", "HSE06": -0.01, "HISS": 0.43, "TASK": -0.56}, {"member": "4.2 Å into the Al₀.₂₅Ga₀.₇₅N from interface 1, the Ga face, (0001), of GaN under Al₀.₂₅Ga₀.₇₅N (at Ga223, which was bonded to four N)", "note": "In HSE06's charge +4, +3 and +2 a neighbouring N has moved into the vacant site and left its own, which makes another defect. So a level between such a charge and another joins two different defects. A cell of twice the area moves HSE06's energy of charge +4 by +0.18 eV and +3 by +0.18 eV, so the values aren't converged to better than that.", "HSE06": 0.07, "HISS": 0.52, "TASK": -0.47, "r²SCAN": -0.43}, {"member": "6.1 Å into the Al₀.₂₅Ga₀.₇₅N from interface 2, the N face, (000-1), of GaN against Al₀.₂₅Ga₀.₇₅N (at Ga246, which was bonded to four N)", "note": "Its own record counts from the other face of GaN, whose edge differs by +0.11 eV in HSE06. In HSE06's charge +4, +3 and +2 a neighbouring N has moved into the vacant site and left its own, which makes another defect. So a level between such a charge and another joins two different defects. In HSE06 these atoms have left their sites in the clean stack, by up to 3.4 Å: in charge +4, +3 and +2, N226. The energies and levels of such a charge include that rearrangement. A cell of twice the area moves HSE06's energy of charge +4 by +0.16 eV and +3 by +0.16 eV, so the values aren't converged to better than that.", "HSE06": 0.08, "HISS": 0.53, "TASK": -0.46, "r²SCAN": -0.42}], "agreement": {"margin": 0.05, "HISS against HSE06": {"on_each_member's_sign": {"agree": 4, "disagree": 0, "too_close_to_tell": 1}, "on_each_pair's_order": {"agree": 3, "disagree": 4, "too_close_to_tell": 3}, "mean_difference": 0.428, "mean_absolute_difference_as_percent_of_the_mean_size": 535.0, "mean_absolute_difference_in_changes_between_members_as_percent_of_their_mean_size": 238.2}, "TASK against HSE06": {"on_each_member's_sign": {"agree": 0, "disagree": 4, "too_close_to_tell": 1}, "on_each_pair's_order": {"agree": 3, "disagree": 4, "too_close_to_tell": 3}, "mean_difference": -0.546, "mean_absolute_difference_as_percent_of_the_mean_size": 682.5, "mean_absolute_difference_in_changes_between_members_as_percent_of_their_mean_size": 261.8}, "r²SCAN against HSE06": {"on_each_member's_sign": {"agree": 0, "disagree": 4}, "on_each_pair's_order": {"agree": 0, "disagree": 0, "too_close_to_tell": 6}, "mean_difference": -0.515, "mean_absolute_difference_as_percent_of_the_mean_size": 528.2, "mean_absolute_difference_in_changes_between_members_as_percent_of_their_mean_size": null}}}, {"quantity": "the level +3/+2, in eV over the valence edge of GaN", "methods_and_checks": ["Plane-wave PAW DFT, with waves that fade out about a cutoff of 510 eV and end at 561, the one k-point (¼, ¼, ¼) and 0.01 eV of Gaussian smearing. The meta-GGA r²SCAN and the screened hybrid HSE06 each relaxed all the atoms, at a fixed lattice. Each cell is a periodic stack of 200 to 350 atoms or so, and a charge's images are corrected for in a model of layered dielectrics. Each charge has the lowest form that a search found near that site with the charge kept at the defect. Where a level lies outside the stack's gap, one of its charges is only metastable, and may lie several eV over a form that gives its carrier to the bands. A layer's band edges are calculated apart, in the same functional on a k-mesh, and lined up by the potential at its inner atoms. They are the bulk material's, and lack a thin layer's confinement, though a monolayer's are those of the lone sheet. A crystal's have r²SCAN's shift from spin–orbit coupling, which nothing else has, and a glass's lie in the tails of its bands. Against 10 measured levels of dangling bonds at Si and SiC under SiO₂, HSE06 was 0.58 eV off on average (28% of the gap). That failed our check, as it did no better between like cases than predicting no change. On Si its +1/0 levels were on average 0.31 eV too low (28%), and its 0/−1 levels 0.13 eV too high (12%). On SiC those of a C adatom over a second-layer C, which may not be the measured centre, were 2.01 eV too high (62%). Against 46 measured levels of main-group defects in bulk crystals, placed in the middle of such stacks' channels, HSE06 gave a value for 43, and was 0.13 eV off on average (7% of the gap). That missed our marks, but beat predicting no change between like cases. Against 24 measured levels of transition metals placed likewise, HSE06 was 0.18 eV off on average (13% of the gap). That passed our check. Against 7 measured valence offsets of heterojunctions, HSE06 was 0.12 eV off on average (23% of their size). That missed our marks, but beat predicting no change between like cases. HSE06's isotropic hyperfine couplings were a median of 22% from 9 measured ones. That missed our marks, but beat predicting no change between like cases."], "members": [{"member": "6.2 Å into the GaN from interface 1, the Ga face, (0001), of GaN under Al₀.₂₅Ga₀.₇₅N (at Ga85, which was bonded to four N)", "note": "In HSE06 these two charges are never the lowest together. In HSE06's charge +4, +3 and +2 a neighbouring N has moved into the vacant site and left its own, which makes another defect. So a level between such a charge and another joins two different defects. In charge +3 the atoms ended in different forms in HSE06 and r²SCAN, so part of their difference is one of structure. ", "HSE06": 0.89, "HISS": 1.36, "TASK": 0.42, "r²SCAN": 0.33}, {"member": "3.6 Å into the GaN from interface 1, the Ga face, (0001), of GaN under Al₀.₂₅Ga₀.₇₅N (at Ga127, which was bonded to four N)", "note": "In HSE06 these two charges are never the lowest together. In HSE06's charge +4, +3 and +2 a neighbouring N has moved into the vacant site and left its own, which makes another defect. So a level between such a charge and another joins two different defects. In HSE06 these atoms have left their sites in the clean stack, by up to 3.0 Å: in charge +4, N99. The energies and levels of such a charge include that rearrangement. In charge +4 the atoms ended in different forms in HSE06 and r²SCAN, so part of their difference is one of structure. ", "HSE06": 0.93, "HISS": 1.57, "TASK": 0.66, "r²SCAN": 0.38}, {"member": "1.0 Å into the GaN from interface 1, the Ga face, (0001), of GaN under Al₀.₂₅Ga₀.₇₅N (at Ga149, which was bonded to four N)", "note": "In HSE06 these two charges are never the lowest together. In HSE06's charge +3 and +2 a neighbouring N has moved into the vacant site and left its own, which makes another defect. So a level between such a charge and another joins two different defects.", "HSE06": 0.93, "HISS": 1.41, "TASK": 0.48, "r²SCAN": 0.34}, {"member": "1.6 Å into the Al₀.₂₅Ga₀.₇₅N from interface 1, the Ga face, (0001), of GaN under Al₀.₂₅Ga₀.₇₅N (at Ga182, which was bonded to four N)", "note": "In HSE06 these two charges are never the lowest together. In HSE06's charge +4, +3 and +2 a neighbouring N has moved into the vacant site and left its own, which makes another defect. So a level between such a charge and another joins two different defects.", "HSE06": 1.0, "HISS": 1.34, "TASK": 0.47, "r²SCAN": 0.39}, {"member": "4.2 Å into the Al₀.₂₅Ga₀.₇₅N from interface 1, the Ga face, (0001), of GaN under Al₀.₂₅Ga₀.₇₅N (at Ga223, which was bonded to four N)", "note": "In HSE06 these two charges are never the lowest together. In HSE06's charge +4, +3 and +2 a neighbouring N has moved into the vacant site and left its own, which makes another defect. So a level between such a charge and another joins two different defects. A cell of twice the area moves HSE06's energy of charge +4 by +0.18 eV and +3 by +0.18 eV, so the values aren't converged to better than that.", "HSE06": 1.06, "HISS": 1.39, "TASK": 0.53, "r²SCAN": 0.45}, {"member": "6.1 Å into the Al₀.₂₅Ga₀.₇₅N from interface 2, the N face, (000-1), of GaN against Al₀.₂₅Ga₀.₇₅N (at Ga246, which was bonded to four N)", "note": "In HSE06 these two charges are never the lowest together. Its own record counts from the other face of GaN, whose edge differs by +0.11 eV in HSE06. In HSE06's charge +4, +3 and +2 a neighbouring N has moved into the vacant site and left its own, which makes another defect. So a level between such a charge and another joins two different defects. In HSE06 these atoms have left their sites in the clean stack, by up to 3.4 Å: in charge +4, +3 and +2, N226. The energies and levels of such a charge include that rearrangement. A cell of twice the area moves HSE06's energy of charge +4 by +0.16 eV and +3 by +0.16 eV, so the values aren't converged to better than that.", "HSE06": 1.07, "HISS": 1.42, "TASK": 0.54, "r²SCAN": 0.47}], "agreement": {"margin": 0.05, "HISS against HSE06": {"on_each_member's_sign": {"agree": 6, "disagree": 0}, "on_each_pair's_order": {"agree": 2, "disagree": 4, "too_close_to_tell": 9}, "mean_difference": 0.435, "mean_absolute_difference_as_percent_of_the_mean_size": 44.4, "mean_absolute_difference_in_changes_between_members_as_percent_of_their_mean_size": 153.7}, "TASK against HSE06": {"on_each_member's_sign": {"agree": 6, "disagree": 0}, "on_each_pair's_order": {"agree": 5, "disagree": 3, "too_close_to_tell": 7}, "mean_difference": -0.463, "mean_absolute_difference_as_percent_of_the_mean_size": 47.3, "mean_absolute_difference_in_changes_between_members_as_percent_of_their_mean_size": 117.6}, "r²SCAN against HSE06": {"on_each_member's_sign": {"agree": 6, "disagree": 0}, "on_each_pair's_order": {"agree": 9, "disagree": 0, "too_close_to_tell": 6}, "mean_difference": -0.587, "mean_absolute_difference_as_percent_of_the_mean_size": 59.9, "mean_absolute_difference_in_changes_between_members_as_percent_of_their_mean_size": 33.8}}}, {"quantity": "the level +3/0, in eV over the valence edge of GaN", "methods_and_checks": ["Plane-wave PAW DFT, with waves that fade out about a cutoff of 510 eV and end at 561, the one k-point (¼, ¼, ¼) and 0.01 eV of Gaussian smearing. The meta-GGA r²SCAN and the screened hybrid HSE06 each relaxed all the atoms, at a fixed lattice. Each cell is a periodic stack of 200 to 350 atoms or so, and a charge's images are corrected for in a model of layered dielectrics. Each charge has the lowest form that a search found near that site with the charge kept at the defect. Where a level lies outside the stack's gap, one of its charges is only metastable, and may lie several eV over a form that gives its carrier to the bands. A layer's band edges are calculated apart, in the same functional on a k-mesh, and lined up by the potential at its inner atoms. They are the bulk material's, and lack a thin layer's confinement, though a monolayer's are those of the lone sheet. A crystal's have r²SCAN's shift from spin–orbit coupling, which nothing else has, and a glass's lie in the tails of its bands. Against 10 measured levels of dangling bonds at Si and SiC under SiO₂, HSE06 was 0.58 eV off on average (28% of the gap). That failed our check, as it did no better between like cases than predicting no change. On Si its +1/0 levels were on average 0.31 eV too low (28%), and its 0/−1 levels 0.13 eV too high (12%). On SiC those of a C adatom over a second-layer C, which may not be the measured centre, were 2.01 eV too high (62%). Against 46 measured levels of main-group defects in bulk crystals, placed in the middle of such stacks' channels, HSE06 gave a value for 43, and was 0.13 eV off on average (7% of the gap). That missed our marks, but beat predicting no change between like cases. Against 24 measured levels of transition metals placed likewise, HSE06 was 0.18 eV off on average (13% of the gap). That passed our check. Against 7 measured valence offsets of heterojunctions, HSE06 was 0.12 eV off on average (23% of their size). That missed our marks, but beat predicting no change between like cases. HSE06's isotropic hyperfine couplings were a median of 22% from 9 measured ones. That missed our marks, but beat predicting no change between like cases."], "members": [{"member": "6.2 Å into the GaN from interface 1, the Ga face, (0001), of GaN under Al₀.₂₅Ga₀.₇₅N (at Ga85, which was bonded to four N)", "note": "In HSE06's charge +4, +3 and +2 a neighbouring N has moved into the vacant site and left its own, which makes another defect. So a level between such a charge and another joins two different defects. In charge +3 the atoms ended in different forms in HSE06 and r²SCAN, so part of their difference is one of structure. ", "HSE06": 0.86, "HISS": 1.01, "TASK": 0.05, "r²SCAN": 0.12}, {"member": "3.6 Å into the GaN from interface 1, the Ga face, (0001), of GaN under Al₀.₂₅Ga₀.₇₅N (at Ga127, which was bonded to four N)", "note": "In HSE06's charge +4, +3 and +2 a neighbouring N has moved into the vacant site and left its own, which makes another defect. So a level between such a charge and another joins two different defects. In HSE06 these atoms have left their sites in the clean stack, by up to 3.0 Å: in charge +4, N99. The energies and levels of such a charge include that rearrangement. In charge +4 the atoms ended in different forms in HSE06 and r²SCAN, so part of their difference is one of structure. ", "HSE06": 0.86, "HISS": 1.07, "TASK": 0.13, "r²SCAN": 0.13}, {"member": "1.0 Å into the GaN from interface 1, the Ga face, (0001), of GaN under Al₀.₂₅Ga₀.₇₅N (at Ga149, which was bonded to four N)", "note": "In HSE06's charge +3 and +2 a neighbouring N has moved into the vacant site and left its own, which makes another defect. So a level between such a charge and another joins two different defects.", "HSE06": 0.83, "HISS": 1.0, "TASK": 0.03, "r²SCAN": 0.08}, {"member": "1.6 Å into the Al₀.₂₅Ga₀.₇₅N from interface 1, the Ga face, (0001), of GaN under Al₀.₂₅Ga₀.₇₅N (at Ga182, which was bonded to four N)", "note": "In HSE06's charge +4, +3 and +2 a neighbouring N has moved into the vacant site and left its own, which makes another defect. So a level between such a charge and another joins two different defects.", "HSE06": 0.85, "HISS": 1.11, "TASK": 0.12, "r²SCAN": 0.1}, {"member": "4.2 Å into the Al₀.₂₅Ga₀.₇₅N from interface 1, the Ga face, (0001), of GaN under Al₀.₂₅Ga₀.₇₅N (at Ga223, which was bonded to four N)", "note": "In HSE06's charge +4, +3 and +2 a neighbouring N has moved into the vacant site and left its own, which makes another defect. So a level between such a charge and another joins two different defects. A cell of twice the area moves HSE06's energy of charge +4 by +0.18 eV and +3 by +0.18 eV, so the values aren't converged to better than that.", "HSE06": 0.81, "HISS": 1.07, "TASK": 0.08, "r²SCAN": 0.05}, {"member": "6.1 Å into the Al₀.₂₅Ga₀.₇₅N from interface 2, the N face, (000-1), of GaN against Al₀.₂₅Ga₀.₇₅N (at Ga246, which was bonded to four N)", "note": "Its own record counts from the other face of GaN, whose edge differs by +0.11 eV in HSE06. In HSE06's charge +4, +3 and +2 a neighbouring N has moved into the vacant site and left its own, which makes another defect. So a level between such a charge and another joins two different defects. In HSE06 these atoms have left their sites in the clean stack, by up to 3.4 Å: in charge +4, +3 and +2, N226. The energies and levels of such a charge include that rearrangement. A cell of twice the area moves HSE06's energy of charge +4 by +0.16 eV and +3 by +0.16 eV, so the values aren't converged to better than that.", "HSE06": 0.82, "HISS": 1.09, "TASK": 0.1, "r²SCAN": 0.07}], "agreement": {"margin": 0.05, "HISS against HSE06": {"on_each_member's_sign": {"agree": 6, "disagree": 0}, "on_each_pair's_order": {"agree": 0, "disagree": 0, "too_close_to_tell": 15}, "mean_difference": 0.22, "mean_absolute_difference_as_percent_of_the_mean_size": 26.2, "mean_absolute_difference_in_changes_between_members_as_percent_of_their_mean_size": null}, "TASK against HSE06": {"on_each_member's_sign": {"agree": 4, "disagree": 0, "too_close_to_tell": 2}, "on_each_pair's_order": {"agree": 0, "disagree": 0, "too_close_to_tell": 15}, "mean_difference": -0.753, "mean_absolute_difference_as_percent_of_the_mean_size": 89.9, "mean_absolute_difference_in_changes_between_members_as_percent_of_their_mean_size": null}, "r²SCAN against HSE06": {"on_each_member's_sign": {"agree": 5, "disagree": 0, "too_close_to_tell": 1}, "on_each_pair's_order": {"agree": 0, "disagree": 0, "too_close_to_tell": 15}, "mean_difference": -0.747, "mean_absolute_difference_as_percent_of_the_mean_size": 89.1, "mean_absolute_difference_in_changes_between_members_as_percent_of_their_mean_size": null}}}, {"quantity": "the level +2/+1, in eV over the valence edge of GaN", "methods_and_checks": ["Plane-wave PAW DFT, with waves that fade out about a cutoff of 510 eV and end at 561, the one k-point (¼, ¼, ¼) and 0.01 eV of Gaussian smearing. The meta-GGA r²SCAN and the screened hybrid HSE06 each relaxed all the atoms, at a fixed lattice. Each cell is a periodic stack of 200 to 350 atoms or so, and a charge's images are corrected for in a model of layered dielectrics. Each charge has the lowest form that a search found near that site with the charge kept at the defect. Where a level lies outside the stack's gap, one of its charges is only metastable, and may lie several eV over a form that gives its carrier to the bands. A layer's band edges are calculated apart, in the same functional on a k-mesh, and lined up by the potential at its inner atoms. They are the bulk material's, and lack a thin layer's confinement, though a monolayer's are those of the lone sheet. A crystal's have r²SCAN's shift from spin–orbit coupling, which nothing else has, and a glass's lie in the tails of its bands. Against 10 measured levels of dangling bonds at Si and SiC under SiO₂, HSE06 was 0.58 eV off on average (28% of the gap). That failed our check, as it did no better between like cases than predicting no change. On Si its +1/0 levels were on average 0.31 eV too low (28%), and its 0/−1 levels 0.13 eV too high (12%). On SiC those of a C adatom over a second-layer C, which may not be the measured centre, were 2.01 eV too high (62%). Against 46 measured levels of main-group defects in bulk crystals, placed in the middle of such stacks' channels, HSE06 gave a value for 43, and was 0.13 eV off on average (7% of the gap). That missed our marks, but beat predicting no change between like cases. Against 24 measured levels of transition metals placed likewise, HSE06 was 0.18 eV off on average (13% of the gap). That passed our check. Against 7 measured valence offsets of heterojunctions, HSE06 was 0.12 eV off on average (23% of their size). That missed our marks, but beat predicting no change between like cases. HSE06's isotropic hyperfine couplings were a median of 22% from 9 measured ones. That missed our marks, but beat predicting no change between like cases."], "members": [{"member": "6.2 Å into the GaN from interface 1, the Ga face, (0001), of GaN under Al₀.₂₅Ga₀.₇₅N (at Ga85, which was bonded to four N)", "note": "In HSE06 these two charges are never the lowest together. In HSE06's charge +4, +3 and +2 a neighbouring N has moved into the vacant site and left its own, which makes another defect. So a level between such a charge and another joins two different defects. In charge +3 the atoms ended in different forms in HSE06 and r²SCAN, so part of their difference is one of structure. ", "HSE06": 0.97, "HISS": 0.33, "TASK": -0.33, "r²SCAN": -0.03}, {"member": "3.6 Å into the GaN from interface 1, the Ga face, (0001), of GaN under Al₀.₂₅Ga₀.₇₅N (at Ga127, which was bonded to four N)", "note": "In HSE06 these two charges are never the lowest together. In HSE06's charge +4, +3 and +2 a neighbouring N has moved into the vacant site and left its own, which makes another defect. So a level between such a charge and another joins two different defects. In HSE06 these atoms have left their sites in the clean stack, by up to 3.0 Å: in charge +4, N99. The energies and levels of such a charge include that rearrangement. In charge +4 the atoms ended in different forms in HSE06 and r²SCAN, so part of their difference is one of structure. ", "HSE06": 0.95, "HISS": 0.32, "TASK": -0.34, "r²SCAN": -0.05}, {"member": "1.0 Å into the GaN from interface 1, the Ga face, (0001), of GaN under Al₀.₂₅Ga₀.₇₅N (at Ga149, which was bonded to four N)", "note": "In HSE06 these two charges are never the lowest together. In HSE06's charge +3 and +2 a neighbouring N has moved into the vacant site and left its own, which makes another defect. So a level between such a charge and another joins two different defects.", "HSE06": 0.87, "HISS": 0.25, "TASK": -0.42, "r²SCAN": -0.14}, {"member": "1.6 Å into the Al₀.₂₅Ga₀.₇₅N from interface 1, the Ga face, (0001), of GaN under Al₀.₂₅Ga₀.₇₅N (at Ga182, which was bonded to four N)", "note": "In HSE06 these two charges are never the lowest together. In HSE06's charge +4, +3 and +2 a neighbouring N has moved into the vacant site and left its own, which makes another defect. So a level between such a charge and another joins two different defects.", "HSE06": 0.86, "HISS": 0.56, "TASK": -0.11, "r²SCAN": -0.1}, {"member": "4.2 Å into the Al₀.₂₅Ga₀.₇₅N from interface 1, the Ga face, (0001), of GaN under Al₀.₂₅Ga₀.₇₅N (at Ga223, which was bonded to four N)", "note": "In HSE06 these two charges are never the lowest together. In HSE06's charge +4, +3 and +2 a neighbouring N has moved into the vacant site and left its own, which makes another defect. So a level between such a charge and another joins two different defects. A cell of twice the area moves HSE06's energy of charge +4 by +0.18 eV and +3 by +0.18 eV, so the values aren't converged to better than that.", "HSE06": 0.67, "HISS": 0.39, "TASK": -0.31, "r²SCAN": -0.31}, {"member": "6.1 Å into the Al₀.₂₅Ga₀.₇₅N from interface 2, the N face, (000-1), of GaN against Al₀.₂₅Ga₀.₇₅N (at Ga246, which was bonded to four N)", "note": "In HSE06 these two charges are never the lowest together. Its own record counts from the other face of GaN, whose edge differs by +0.11 eV in HSE06. In HSE06's charge +4, +3 and +2 a neighbouring N has moved into the vacant site and left its own, which makes another defect. So a level between such a charge and another joins two different defects. In HSE06 these atoms have left their sites in the clean stack, by up to 3.4 Å: in charge +4, +3 and +2, N226. The energies and levels of such a charge include that rearrangement. A cell of twice the area moves HSE06's energy of charge +4 by +0.16 eV and +3 by +0.16 eV, so the values aren't converged to better than that.", "HSE06": 0.67, "HISS": 0.39, "TASK": -0.29, "r²SCAN": -0.3}], "agreement": {"margin": 0.05, "HISS against HSE06": {"on_each_member's_sign": {"agree": 6, "disagree": 0}, "on_each_pair's_order": {"agree": 4, "disagree": 8, "too_close_to_tell": 3}, "mean_difference": -0.458, "mean_absolute_difference_as_percent_of_the_mean_size": 55.1, "mean_absolute_difference_in_changes_between_members_as_percent_of_their_mean_size": 134.9}, "TASK against HSE06": {"on_each_member's_sign": {"agree": 0, "disagree": 6}, "on_each_pair's_order": {"agree": 4, "disagree": 4, "too_close_to_tell": 7}, "mean_difference": -1.13, "mean_absolute_difference_as_percent_of_the_mean_size": 136.1, "mean_absolute_difference_in_changes_between_members_as_percent_of_their_mean_size": 126.4}, "r²SCAN against HSE06": {"on_each_member's_sign": {"agree": 0, "disagree": 4, "too_close_to_tell": 2}, "on_each_pair's_order": {"agree": 11, "disagree": 0, "too_close_to_tell": 4}, "mean_difference": -0.987, "mean_absolute_difference_as_percent_of_the_mean_size": 118.6, "mean_absolute_difference_in_changes_between_members_as_percent_of_their_mean_size": 15.3}}}, {"quantity": "the level +1/0, in eV over the valence edge of GaN", "methods_and_checks": ["Plane-wave PAW DFT, with waves that fade out about a cutoff of 510 eV and end at 561, the one k-point (¼, ¼, ¼) and 0.01 eV of Gaussian smearing. The meta-GGA r²SCAN and the screened hybrid HSE06 each relaxed all the atoms, at a fixed lattice. Each cell is a periodic stack of 200 to 350 atoms or so, and a charge's images are corrected for in a model of layered dielectrics. Each charge has the lowest form that a search found near that site with the charge kept at the defect. Where a level lies outside the stack's gap, one of its charges is only metastable, and may lie several eV over a form that gives its carrier to the bands. A layer's band edges are calculated apart, in the same functional on a k-mesh, and lined up by the potential at its inner atoms. They are the bulk material's, and lack a thin layer's confinement, though a monolayer's are those of the lone sheet. A crystal's have r²SCAN's shift from spin–orbit coupling, which nothing else has, and a glass's lie in the tails of its bands. Against 10 measured levels of dangling bonds at Si and SiC under SiO₂, HSE06 was 0.58 eV off on average (28% of the gap). That failed our check, as it did no better between like cases than predicting no change. On Si its +1/0 levels were on average 0.31 eV too low (28%), and its 0/−1 levels 0.13 eV too high (12%). On SiC those of a C adatom over a second-layer C, which may not be the measured centre, were 2.01 eV too high (62%). Against 46 measured levels of main-group defects in bulk crystals, placed in the middle of such stacks' channels, HSE06 gave a value for 43, and was 0.13 eV off on average (7% of the gap). That missed our marks, but beat predicting no change between like cases. Against 24 measured levels of transition metals placed likewise, HSE06 was 0.18 eV off on average (13% of the gap). That passed our check. Against 7 measured valence offsets of heterojunctions, HSE06 was 0.12 eV off on average (23% of their size). That missed our marks, but beat predicting no change between like cases. HSE06's isotropic hyperfine couplings were a median of 22% from 9 measured ones. That missed our marks, but beat predicting no change between like cases."], "members": [{"member": "6.2 Å into the GaN from interface 1, the Ga face, (0001), of GaN under Al₀.₂₅Ga₀.₇₅N (at Ga85, which was bonded to four N)", "note": "In HSE06 these two charges are never the lowest together. In HSE06's charge +4, +3 and +2 a neighbouring N has moved into the vacant site and left its own, which makes another defect. So a level between such a charge and another joins two different defects. In charge +3 the atoms ended in different forms in HSE06 and r²SCAN, so part of their difference is one of structure. ", "HSE06": 0.72, "HISS": 1.35, "TASK": 0.06, "r²SCAN": 0.06}, {"member": "3.6 Å into the GaN from interface 1, the Ga face, (0001), of GaN under Al₀.₂₅Ga₀.₇₅N (at Ga127, which was bonded to four N)", "note": "In HSE06 these two charges are never the lowest together. In HSE06's charge +4, +3 and +2 a neighbouring N has moved into the vacant site and left its own, which makes another defect. So a level between such a charge and another joins two different defects. In HSE06 these atoms have left their sites in the clean stack, by up to 3.0 Å: in charge +4, N99. The energies and levels of such a charge include that rearrangement. In charge +4 the atoms ended in different forms in HSE06 and r²SCAN, so part of their difference is one of structure. ", "HSE06": 0.72, "HISS": 1.32, "TASK": 0.07, "r²SCAN": 0.06}, {"member": "1.0 Å into the GaN from interface 1, the Ga face, (0001), of GaN under Al₀.₂₅Ga₀.₇₅N (at Ga149, which was bonded to four N)", "note": "In HSE06 these two charges are never the lowest together. In HSE06's charge +3 and +2 a neighbouring N has moved into the vacant site and left its own, which makes another defect. So a level between such a charge and another joins two different defects.", "HSE06": 0.7, "HISS": 1.33, "TASK": 0.04, "r²SCAN": 0.04}, {"member": "1.6 Å into the Al₀.₂₅Ga₀.₇₅N from interface 1, the Ga face, (0001), of GaN under Al₀.₂₅Ga₀.₇₅N (at Ga182, which was bonded to four N)", "note": "In HSE06 these two charges are never the lowest together. In HSE06's charge +4, +3 and +2 a neighbouring N has moved into the vacant site and left its own, which makes another defect. So a level between such a charge and another joins two different defects.", "HSE06": 0.68, "HISS": 1.42, "TASK": 0.01, "r²SCAN": 0.01}, {"member": "4.2 Å into the Al₀.₂₅Ga₀.₇₅N from interface 1, the Ga face, (0001), of GaN under Al₀.₂₅Ga₀.₇₅N (at Ga223, which was bonded to four N)", "note": "In HSE06 these two charges are never the lowest together. In HSE06's charge +4, +3 and +2 a neighbouring N has moved into the vacant site and left its own, which makes another defect. So a level between such a charge and another joins two different defects. A cell of twice the area moves HSE06's energy of charge +4 by +0.18 eV and +3 by +0.18 eV, so the values aren't converged to better than that.", "HSE06": 0.69, "HISS": 1.43, "TASK": 0.02, "r²SCAN": 0.02}, {"member": "6.1 Å into the Al₀.₂₅Ga₀.₇₅N from interface 2, the N face, (000-1), of GaN against Al₀.₂₅Ga₀.₇₅N (at Ga246, which was bonded to four N)", "note": "In HSE06 these two charges are never the lowest together. Its own record counts from the other face of GaN, whose edge differs by +0.11 eV in HSE06. In HSE06's charge +4, +3 and +2 a neighbouring N has moved into the vacant site and left its own, which makes another defect. So a level between such a charge and another joins two different defects. In HSE06 these atoms have left their sites in the clean stack, by up to 3.4 Å: in charge +4, +3 and +2, N226. The energies and levels of such a charge include that rearrangement. A cell of twice the area moves HSE06's energy of charge +4 by +0.16 eV and +3 by +0.16 eV, so the values aren't converged to better than that.", "HSE06": 0.71, "HISS": 1.46, "TASK": 0.04, "r²SCAN": 0.04}], "agreement": {"margin": 0.05, "HISS against HSE06": {"on_each_member's_sign": {"agree": 6, "disagree": 0}, "on_each_pair's_order": {"agree": 0, "disagree": 0, "too_close_to_tell": 15}, "mean_difference": 0.682, "mean_absolute_difference_as_percent_of_the_mean_size": 96.9, "mean_absolute_difference_in_changes_between_members_as_percent_of_their_mean_size": null}, "TASK against HSE06": {"on_each_member's_sign": {"agree": 2, "disagree": 0, "too_close_to_tell": 4}, "on_each_pair's_order": {"agree": 0, "disagree": 0, "too_close_to_tell": 15}, "mean_difference": -0.663, "mean_absolute_difference_as_percent_of_the_mean_size": 94.3, "mean_absolute_difference_in_changes_between_members_as_percent_of_their_mean_size": null}, "r²SCAN against HSE06": {"on_each_member's_sign": {"agree": 2, "disagree": 0, "too_close_to_tell": 4}, "on_each_pair's_order": {"agree": 0, "disagree": 0, "too_close_to_tell": 15}, "mean_difference": -0.665, "mean_absolute_difference_as_percent_of_the_mean_size": 94.5, "mean_absolute_difference_in_changes_between_members_as_percent_of_their_mean_size": null}}}, {"quantity": "the level 0/−1, in eV over the valence edge of GaN", "methods_and_checks": ["Plane-wave PAW DFT, with waves that fade out about a cutoff of 510 eV and end at 561, the one k-point (¼, ¼, ¼) and 0.01 eV of Gaussian smearing. The meta-GGA r²SCAN and the screened hybrid HSE06 each relaxed all the atoms, at a fixed lattice. Each cell is a periodic stack of 200 to 350 atoms or so, and a charge's images are corrected for in a model of layered dielectrics. Each charge has the lowest form that a search found near that site with the charge kept at the defect. Where a level lies outside the stack's gap, one of its charges is only metastable, and may lie several eV over a form that gives its carrier to the bands. A layer's band edges are calculated apart, in the same functional on a k-mesh, and lined up by the potential at its inner atoms. They are the bulk material's, and lack a thin layer's confinement, though a monolayer's are those of the lone sheet. A crystal's have r²SCAN's shift from spin–orbit coupling, which nothing else has, and a glass's lie in the tails of its bands. Against 10 measured levels of dangling bonds at Si and SiC under SiO₂, HSE06 was 0.58 eV off on average (28% of the gap). That failed our check, as it did no better between like cases than predicting no change. On Si its +1/0 levels were on average 0.31 eV too low (28%), and its 0/−1 levels 0.13 eV too high (12%). On SiC those of a C adatom over a second-layer C, which may not be the measured centre, were 2.01 eV too high (62%). Against 46 measured levels of main-group defects in bulk crystals, placed in the middle of such stacks' channels, HSE06 gave a value for 43, and was 0.13 eV off on average (7% of the gap). That missed our marks, but beat predicting no change between like cases. Against 24 measured levels of transition metals placed likewise, HSE06 was 0.18 eV off on average (13% of the gap). That passed our check. Against 7 measured valence offsets of heterojunctions, HSE06 was 0.12 eV off on average (23% of their size). That missed our marks, but beat predicting no change between like cases. HSE06's isotropic hyperfine couplings were a median of 22% from 9 measured ones. That missed our marks, but beat predicting no change between like cases."], "members": [{"member": "6.2 Å into the GaN from interface 1, the Ga face, (0001), of GaN under Al₀.₂₅Ga₀.₇₅N (at Ga85, which was bonded to four N)", "note": "In HSE06's charge +4, +3 and +2 a neighbouring N has moved into the vacant site and left its own, which makes another defect. So a level between such a charge and another joins two different defects. In charge +3 the atoms ended in different forms in HSE06 and r²SCAN, so part of their difference is one of structure. ", "HSE06": 1.39, "HISS": 1.74, "TASK": 0.89, "r²SCAN": 0.95}, {"member": "3.6 Å into the GaN from interface 1, the Ga face, (0001), of GaN under Al₀.₂₅Ga₀.₇₅N (at Ga127, which was bonded to four N)", "note": "In HSE06's charge +4, +3 and +2 a neighbouring N has moved into the vacant site and left its own, which makes another defect. So a level between such a charge and another joins two different defects. In HSE06 these atoms have left their sites in the clean stack, by up to 3.0 Å: in charge +4, N99. The energies and levels of such a charge include that rearrangement. In charge +4 the atoms ended in different forms in HSE06 and r²SCAN, so part of their difference is one of structure. ", "HSE06": 1.39, "HISS": 1.77, "TASK": 0.89, "r²SCAN": 0.95}, {"member": "1.0 Å into the GaN from interface 1, the Ga face, (0001), of GaN under Al₀.₂₅Ga₀.₇₅N (at Ga149, which was bonded to four N)", "note": "In HSE06's charge +3 and +2 a neighbouring N has moved into the vacant site and left its own, which makes another defect. So a level between such a charge and another joins two different defects.", "HSE06": 1.38, "HISS": 1.73, "TASK": 0.88, "r²SCAN": 0.94}, {"member": "1.6 Å into the Al₀.₂₅Ga₀.₇₅N from interface 1, the Ga face, (0001), of GaN under Al₀.₂₅Ga₀.₇₅N (at Ga182, which was bonded to four N)", "note": "In HSE06's charge +4, +3 and +2 a neighbouring N has moved into the vacant site and left its own, which makes another defect. So a level between such a charge and another joins two different defects.", "HSE06": 1.38, "HISS": 1.66, "TASK": 0.87, "r²SCAN": 0.92}, {"member": "4.2 Å into the Al₀.₂₅Ga₀.₇₅N from interface 1, the Ga face, (0001), of GaN under Al₀.₂₅Ga₀.₇₅N (at Ga223, which was bonded to four N)", "note": "In HSE06's charge +4, +3 and +2 a neighbouring N has moved into the vacant site and left its own, which makes another defect. So a level between such a charge and another joins two different defects. A cell of twice the area moves HSE06's energy of charge +4 by +0.18 eV and +3 by +0.18 eV, so the values aren't converged to better than that.", "HSE06": 1.4, "HISS": 1.69, "TASK": 0.88, "r²SCAN": 0.94}, {"member": "6.1 Å into the Al₀.₂₅Ga₀.₇₅N from interface 2, the N face, (000-1), of GaN against Al₀.₂₅Ga₀.₇₅N (at Ga246, which was bonded to four N)", "note": "Its own record counts from the other face of GaN, whose edge differs by +0.11 eV in HSE06. In HSE06's charge +4, +3 and +2 a neighbouring N has moved into the vacant site and left its own, which makes another defect. So a level between such a charge and another joins two different defects. In HSE06 these atoms have left their sites in the clean stack, by up to 3.4 Å: in charge +4, +3 and +2, N226. The energies and levels of such a charge include that rearrangement. A cell of twice the area moves HSE06's energy of charge +4 by +0.16 eV and +3 by +0.16 eV, so the values aren't converged to better than that.", "HSE06": 1.43, "HISS": 1.71, "TASK": 0.91, "r²SCAN": 0.97}], "agreement": {"margin": 0.05, "HISS against HSE06": {"on_each_member's_sign": {"agree": 6, "disagree": 0}, "on_each_pair's_order": {"agree": 0, "disagree": 0, "too_close_to_tell": 15}, "mean_difference": 0.322, "mean_absolute_difference_as_percent_of_the_mean_size": 23.1, "mean_absolute_difference_in_changes_between_members_as_percent_of_their_mean_size": null}, "TASK against HSE06": {"on_each_member's_sign": {"agree": 6, "disagree": 0}, "on_each_pair's_order": {"agree": 0, "disagree": 0, "too_close_to_tell": 15}, "mean_difference": -0.508, "mean_absolute_difference_as_percent_of_the_mean_size": 36.4, "mean_absolute_difference_in_changes_between_members_as_percent_of_their_mean_size": null}, "r²SCAN against HSE06": {"on_each_member's_sign": {"agree": 6, "disagree": 0}, "on_each_pair's_order": {"agree": 0, "disagree": 0, "too_close_to_tell": 15}, "mean_difference": -0.45, "mean_absolute_difference_as_percent_of_the_mean_size": 32.3, "mean_absolute_difference_in_changes_between_members_as_percent_of_their_mean_size": null}}}, {"quantity": "the level −1/−2, in eV over the valence edge of GaN", "methods_and_checks": ["Plane-wave PAW DFT, with waves that fade out about a cutoff of 510 eV and end at 561, the one k-point (¼, ¼, ¼) and 0.01 eV of Gaussian smearing. The meta-GGA r²SCAN and the screened hybrid HSE06 each relaxed all the atoms, at a fixed lattice. Each cell is a periodic stack of 200 to 350 atoms or so, and a charge's images are corrected for in a model of layered dielectrics. Each charge has the lowest form that a search found near that site with the charge kept at the defect. Where a level lies outside the stack's gap, one of its charges is only metastable, and may lie several eV over a form that gives its carrier to the bands. A layer's band edges are calculated apart, in the same functional on a k-mesh, and lined up by the potential at its inner atoms. They are the bulk material's, and lack a thin layer's confinement, though a monolayer's are those of the lone sheet. A crystal's have r²SCAN's shift from spin–orbit coupling, which nothing else has, and a glass's lie in the tails of its bands. Against 10 measured levels of dangling bonds at Si and SiC under SiO₂, HSE06 was 0.58 eV off on average (28% of the gap). That failed our check, as it did no better between like cases than predicting no change. On Si its +1/0 levels were on average 0.31 eV too low (28%), and its 0/−1 levels 0.13 eV too high (12%). On SiC those of a C adatom over a second-layer C, which may not be the measured centre, were 2.01 eV too high (62%). Against 46 measured levels of main-group defects in bulk crystals, placed in the middle of such stacks' channels, HSE06 gave a value for 43, and was 0.13 eV off on average (7% of the gap). That missed our marks, but beat predicting no change between like cases. Against 24 measured levels of transition metals placed likewise, HSE06 was 0.18 eV off on average (13% of the gap). That passed our check. Against 7 measured valence offsets of heterojunctions, HSE06 was 0.12 eV off on average (23% of their size). That missed our marks, but beat predicting no change between like cases. HSE06's isotropic hyperfine couplings were a median of 22% from 9 measured ones. That missed our marks, but beat predicting no change between like cases."], "members": [{"member": "6.2 Å into the GaN from interface 1, the Ga face, (0001), of GaN under Al₀.₂₅Ga₀.₇₅N (at Ga85, which was bonded to four N)", "note": "In HSE06's charge +4, +3 and +2 a neighbouring N has moved into the vacant site and left its own, which makes another defect. So a level between such a charge and another joins two different defects. In charge +3 the atoms ended in different forms in HSE06 and r²SCAN, so part of their difference is one of structure. ", "HSE06": 1.82, "HISS": 2.27, "TASK": 1.31, "r²SCAN": 1.34}, {"member": "3.6 Å into the GaN from interface 1, the Ga face, (0001), of GaN under Al₀.₂₅Ga₀.₇₅N (at Ga127, which was bonded to four N)", "note": "In HSE06's charge +4, +3 and +2 a neighbouring N has moved into the vacant site and left its own, which makes another defect. So a level between such a charge and another joins two different defects. In HSE06 these atoms have left their sites in the clean stack, by up to 3.0 Å: in charge +4, N99. The energies and levels of such a charge include that rearrangement. In charge +4 the atoms ended in different forms in HSE06 and r²SCAN, so part of their difference is one of structure. ", "HSE06": 1.81, "HISS": 2.27, "TASK": 1.31, "r²SCAN": 1.34}, {"member": "1.0 Å into the GaN from interface 1, the Ga face, (0001), of GaN under Al₀.₂₅Ga₀.₇₅N (at Ga149, which was bonded to four N)", "note": "In HSE06's charge +3 and +2 a neighbouring N has moved into the vacant site and left its own, which makes another defect. So a level between such a charge and another joins two different defects.", "HSE06": 1.81, "HISS": 2.28, "TASK": 1.31, "r²SCAN": 1.33}, {"member": "1.6 Å into the Al₀.₂₅Ga₀.₇₅N from interface 1, the Ga face, (0001), of GaN under Al₀.₂₅Ga₀.₇₅N (at Ga182, which was bonded to four N)", "note": "In HSE06's charge +4, +3 and +2 a neighbouring N has moved into the vacant site and left its own, which makes another defect. So a level between such a charge and another joins two different defects.", "HSE06": 1.73, "HISS": 2.17, "TASK": 1.24, "r²SCAN": 1.28}, {"member": "4.2 Å into the Al₀.₂₅Ga₀.₇₅N from interface 1, the Ga face, (0001), of GaN under Al₀.₂₅Ga₀.₇₅N (at Ga223, which was bonded to four N)", "note": "In HSE06's charge +4, +3 and +2 a neighbouring N has moved into the vacant site and left its own, which makes another defect. So a level between such a charge and another joins two different defects. A cell of twice the area moves HSE06's energy of charge +4 by +0.18 eV and +3 by +0.18 eV, so the values aren't converged to better than that.", "HSE06": 1.76, "HISS": 2.2, "TASK": 1.27, "r²SCAN": 1.31}, {"member": "6.1 Å into the Al₀.₂₅Ga₀.₇₅N from interface 2, the N face, (000-1), of GaN against Al₀.₂₅Ga₀.₇₅N (at Ga246, which was bonded to four N)", "note": "Its own record counts from the other face of GaN, whose edge differs by +0.11 eV in HSE06. In HSE06's charge +4, +3 and +2 a neighbouring N has moved into the vacant site and left its own, which makes another defect. So a level between such a charge and another joins two different defects. In HSE06 these atoms have left their sites in the clean stack, by up to 3.4 Å: in charge +4, +3 and +2, N226. The energies and levels of such a charge include that rearrangement. A cell of twice the area moves HSE06's energy of charge +4 by +0.16 eV and +3 by +0.16 eV, so the values aren't converged to better than that.", "HSE06": 1.78, "HISS": 2.22, "TASK": 1.28, "r²SCAN": 1.33}], "agreement": {"margin": 0.05, "HISS against HSE06": {"on_each_member's_sign": {"agree": 6, "disagree": 0}, "on_each_pair's_order": {"agree": 4, "disagree": 0, "too_close_to_tell": 11}, "mean_difference": 0.45, "mean_absolute_difference_as_percent_of_the_mean_size": 25.2, "mean_absolute_difference_in_changes_between_members_as_percent_of_their_mean_size": null}, "TASK against HSE06": {"on_each_member's_sign": {"agree": 6, "disagree": 0}, "on_each_pair's_order": {"agree": 3, "disagree": 0, "too_close_to_tell": 12}, "mean_difference": -0.498, "mean_absolute_difference_as_percent_of_the_mean_size": 27.9, "mean_absolute_difference_in_changes_between_members_as_percent_of_their_mean_size": null}, "r²SCAN against HSE06": {"on_each_member's_sign": {"agree": 6, "disagree": 0}, "on_each_pair's_order": {"agree": 2, "disagree": 0, "too_close_to_tell": 13}, "mean_difference": -0.463, "mean_absolute_difference_as_percent_of_the_mean_size": 26.0, "mean_absolute_difference_in_changes_between_members_as_percent_of_their_mean_size": null}}}, {"quantity": "the level −2/−3, in eV over the valence edge of GaN", "methods_and_checks": ["Plane-wave PAW DFT, with waves that fade out about a cutoff of 510 eV and end at 561, the one k-point (¼, ¼, ¼) and 0.01 eV of Gaussian smearing. The meta-GGA r²SCAN and the screened hybrid HSE06 each relaxed all the atoms, at a fixed lattice. Each cell is a periodic stack of 200 to 350 atoms or so, and a charge's images are corrected for in a model of layered dielectrics. Each charge has the lowest form that a search found near that site with the charge kept at the defect. Where a level lies outside the stack's gap, one of its charges is only metastable, and may lie several eV over a form that gives its carrier to the bands. A layer's band edges are calculated apart, in the same functional on a k-mesh, and lined up by the potential at its inner atoms. They are the bulk material's, and lack a thin layer's confinement, though a monolayer's are those of the lone sheet. A crystal's have r²SCAN's shift from spin–orbit coupling, which nothing else has, and a glass's lie in the tails of its bands. Against 10 measured levels of dangling bonds at Si and SiC under SiO₂, HSE06 was 0.58 eV off on average (28% of the gap). That failed our check, as it did no better between like cases than predicting no change. On Si its +1/0 levels were on average 0.31 eV too low (28%), and its 0/−1 levels 0.13 eV too high (12%). On SiC those of a C adatom over a second-layer C, which may not be the measured centre, were 2.01 eV too high (62%). Against 46 measured levels of main-group defects in bulk crystals, placed in the middle of such stacks' channels, HSE06 gave a value for 43, and was 0.13 eV off on average (7% of the gap). That missed our marks, but beat predicting no change between like cases. Against 24 measured levels of transition metals placed likewise, HSE06 was 0.18 eV off on average (13% of the gap). That passed our check. Against 7 measured valence offsets of heterojunctions, HSE06 was 0.12 eV off on average (23% of their size). That missed our marks, but beat predicting no change between like cases. HSE06's isotropic hyperfine couplings were a median of 22% from 9 measured ones. That missed our marks, but beat predicting no change between like cases."], "members": [{"member": "6.2 Å into the GaN from interface 1, the Ga face, (0001), of GaN under Al₀.₂₅Ga₀.₇₅N (at Ga85, which was bonded to four N)", "note": "In HSE06's charge +4, +3 and +2 a neighbouring N has moved into the vacant site and left its own, which makes another defect. So a level between such a charge and another joins two different defects. In charge +3 the atoms ended in different forms in HSE06 and r²SCAN, so part of their difference is one of structure. ", "HSE06": 2.23, "HISS": 2.7, "TASK": 1.74, "r²SCAN": 1.75}, {"member": "3.6 Å into the GaN from interface 1, the Ga face, (0001), of GaN under Al₀.₂₅Ga₀.₇₅N (at Ga127, which was bonded to four N)", "note": "In HSE06's charge +4, +3 and +2 a neighbouring N has moved into the vacant site and left its own, which makes another defect. So a level between such a charge and another joins two different defects. In HSE06 these atoms have left their sites in the clean stack, by up to 3.0 Å: in charge +4, N99. The energies and levels of such a charge include that rearrangement. In charge +4 the atoms ended in different forms in HSE06 and r²SCAN, so part of their difference is one of structure. ", "HSE06": 2.22, "HISS": 2.7, "TASK": 1.73, "r²SCAN": 1.74}, {"member": "1.0 Å into the GaN from interface 1, the Ga face, (0001), of GaN under Al₀.₂₅Ga₀.₇₅N (at Ga149, which was bonded to four N)", "note": "In HSE06's charge +3 and +2 a neighbouring N has moved into the vacant site and left its own, which makes another defect. So a level between such a charge and another joins two different defects.", "HSE06": 2.21, "HISS": 2.7, "TASK": 1.73, "r²SCAN": 1.74}, {"member": "1.6 Å into the Al₀.₂₅Ga₀.₇₅N from interface 1, the Ga face, (0001), of GaN under Al₀.₂₅Ga₀.₇₅N (at Ga182, which was bonded to four N)", "note": "In HSE06's charge +4, +3 and +2 a neighbouring N has moved into the vacant site and left its own, which makes another defect. So a level between such a charge and another joins two different defects.", "HSE06": 2.23, "HISS": 2.72, "TASK": 1.73, "r²SCAN": 1.74}, {"member": "4.2 Å into the Al₀.₂₅Ga₀.₇₅N from interface 1, the Ga face, (0001), of GaN under Al₀.₂₅Ga₀.₇₅N (at Ga223, which was bonded to four N)", "note": "In HSE06's charge +4, +3 and +2 a neighbouring N has moved into the vacant site and left its own, which makes another defect. So a level between such a charge and another joins two different defects. A cell of twice the area moves HSE06's energy of charge +4 by +0.18 eV and +3 by +0.18 eV, so the values aren't converged to better than that.", "HSE06": 2.18, "HISS": 2.67, "TASK": 1.68, "r²SCAN": 1.69}, {"member": "6.1 Å into the Al₀.₂₅Ga₀.₇₅N from interface 2, the N face, (000-1), of GaN against Al₀.₂₅Ga₀.₇₅N (at Ga246, which was bonded to four N)", "note": "Its own record counts from the other face of GaN, whose edge differs by +0.11 eV in HSE06. In HSE06's charge +4, +3 and +2 a neighbouring N has moved into the vacant site and left its own, which makes another defect. So a level between such a charge and another joins two different defects. In HSE06 these atoms have left their sites in the clean stack, by up to 3.4 Å: in charge +4, +3 and +2, N226. The energies and levels of such a charge include that rearrangement. A cell of twice the area moves HSE06's energy of charge +4 by +0.16 eV and +3 by +0.16 eV, so the values aren't converged to better than that.", "HSE06": 2.2, "HISS": 2.69, "TASK": 1.7, "r²SCAN": 1.72}], "agreement": {"margin": 0.05, "HISS against HSE06": {"on_each_member's_sign": {"agree": 6, "disagree": 0}, "on_each_pair's_order": {"agree": 0, "disagree": 0, "too_close_to_tell": 15}, "mean_difference": 0.485, "mean_absolute_difference_as_percent_of_the_mean_size": 21.9, "mean_absolute_difference_in_changes_between_members_as_percent_of_their_mean_size": null}, "TASK against HSE06": {"on_each_member's_sign": {"agree": 6, "disagree": 0}, "on_each_pair's_order": {"agree": 0, "disagree": 0, "too_close_to_tell": 15}, "mean_difference": -0.493, "mean_absolute_difference_as_percent_of_the_mean_size": 22.3, "mean_absolute_difference_in_changes_between_members_as_percent_of_their_mean_size": null}, "r²SCAN against HSE06": {"on_each_member's_sign": {"agree": 6, "disagree": 0}, "on_each_pair's_order": {"agree": 0, "disagree": 0, "too_close_to_tell": 15}, "mean_difference": -0.482, "mean_absolute_difference_as_percent_of_the_mean_size": 21.8, "mean_absolute_difference_in_changes_between_members_as_percent_of_their_mean_size": null}}}, {"quantity": "the formation energy of charge +4, in eV, with atoms exchanged with their elements and the Fermi level at the valence edge of GaN", "methods_and_checks": ["Plane-wave PAW DFT, with waves that fade out about a cutoff of 510 eV and end at 561, the one k-point (¼, ¼, ¼) and 0.01 eV of Gaussian smearing. The meta-GGA r²SCAN and the screened hybrid HSE06 each relaxed all the atoms, at a fixed lattice. Each cell is a periodic stack of 200 to 350 atoms or so, and a charge's images are corrected for in a model of layered dielectrics. Each charge has the lowest form that a search found near that site with the charge kept at the defect. Where a level lies outside the stack's gap, one of its charges is only metastable, and may lie several eV over a form that gives its carrier to the bands. A layer's band edges are calculated apart, in the same functional on a k-mesh, and lined up by the potential at its inner atoms. They are the bulk material's, and lack a thin layer's confinement, though a monolayer's are those of the lone sheet. A crystal's have r²SCAN's shift from spin–orbit coupling, which nothing else has, and a glass's lie in the tails of its bands. Against 10 measured levels of dangling bonds at Si and SiC under SiO₂, HSE06 was 0.58 eV off on average (28% of the gap). That failed our check, as it did no better between like cases than predicting no change. On Si its +1/0 levels were on average 0.31 eV too low (28%), and its 0/−1 levels 0.13 eV too high (12%). On SiC those of a C adatom over a second-layer C, which may not be the measured centre, were 2.01 eV too high (62%). Against 46 measured levels of main-group defects in bulk crystals, placed in the middle of such stacks' channels, HSE06 gave a value for 43, and was 0.13 eV off on average (7% of the gap). That missed our marks, but beat predicting no change between like cases. Against 24 measured levels of transition metals placed likewise, HSE06 was 0.18 eV off on average (13% of the gap). That passed our check. Against 7 measured valence offsets of heterojunctions, HSE06 was 0.12 eV off on average (23% of their size). That missed our marks, but beat predicting no change between like cases. HSE06's isotropic hyperfine couplings were a median of 22% from 9 measured ones. That missed our marks, but beat predicting no change between like cases."], "members": [{"member": "6.2 Å into the GaN from interface 1, the Ga face, (0001), of GaN under Al₀.₂₅Ga₀.₇₅N (at Ga85, which was bonded to four N)", "note": "In HSE06's charge +4, +3 and +2 a neighbouring N has moved into the vacant site and left its own, which makes another defect. So a level between such a charge and another joins two different defects. In charge +3 the atoms ended in different forms in HSE06 and r²SCAN, so part of their difference is one of structure. ", "HSE06": 5.2, "HISS": 4.32, "r²SCAN": 7.49}, {"member": "3.6 Å into the GaN from interface 1, the Ga face, (0001), of GaN under Al₀.₂₅Ga₀.₇₅N (at Ga127, which was bonded to four N)", "note": "In HSE06's charge +4, +3 and +2 a neighbouring N has moved into the vacant site and left its own, which makes another defect. So a level between such a charge and another joins two different defects. In HSE06 these atoms have left their sites in the clean stack, by up to 3.0 Å: in charge +4, N99. The energies and levels of such a charge include that rearrangement. In charge +4 the atoms ended in different forms in HSE06 and r²SCAN, so part of their difference is one of structure. ", "HSE06": 5.11, "HISS": 4.45, "r²SCAN": 7.48}, {"member": "1.6 Å into the Al₀.₂₅Ga₀.₇₅N from interface 1, the Ga face, (0001), of GaN under Al₀.₂₅Ga₀.₇₅N (at Ga182, which was bonded to four N)", "note": "In HSE06's charge +4, +3 and +2 a neighbouring N has moved into the vacant site and left its own, which makes another defect. So a level between such a charge and another joins two different defects.", "HSE06": 5.29, "HISS": 4.35}, {"member": "4.2 Å into the Al₀.₂₅Ga₀.₇₅N from interface 1, the Ga face, (0001), of GaN under Al₀.₂₅Ga₀.₇₅N (at Ga223, which was bonded to four N)", "note": "In HSE06's charge +4, +3 and +2 a neighbouring N has moved into the vacant site and left its own, which makes another defect. So a level between such a charge and another joins two different defects. A cell of twice the area moves HSE06's energy of charge +4 by +0.18 eV and +3 by +0.18 eV, so the values aren't converged to better than that.", "HSE06": 5.35, "HISS": 4.38, "r²SCAN": 7.71}, {"member": "6.1 Å into the Al₀.₂₅Ga₀.₇₅N from interface 2, the N face, (000-1), of GaN against Al₀.₂₅Ga₀.₇₅N (at Ga246, which was bonded to four N)", "note": "Its own record counts from the other face of GaN, whose edge differs by +0.11 eV in HSE06. In HSE06's charge +4, +3 and +2 a neighbouring N has moved into the vacant site and left its own, which makes another defect. So a level between such a charge and another joins two different defects. In HSE06 these atoms have left their sites in the clean stack, by up to 3.4 Å: in charge +4, +3 and +2, N226. The energies and levels of such a charge include that rearrangement. A cell of twice the area moves HSE06's energy of charge +4 by +0.16 eV and +3 by +0.16 eV, so the values aren't converged to better than that.", "HSE06": 5.29, "HISS": 4.34, "r²SCAN": 7.66}], "agreement": {"margin": 0.05, "all methods": {"on_each_member's_sign": {"agree": 5, "disagree": 0}, "on_each_pair's_order": {"agree": 1, "disagree": 4, "too_close_to_tell": 5}}, "HISS against HSE06": {"on_each_member's_sign": {"agree": 5, "disagree": 0}, "on_each_pair's_order": {"agree": 1, "disagree": 4, "too_close_to_tell": 5}, "mean_difference": -0.88, "mean_absolute_difference_as_percent_of_the_mean_size": 16.8, "mean_absolute_difference_in_changes_between_members_as_percent_of_their_mean_size": 121.1}, "r²SCAN against HSE06": {"on_each_member's_sign": {"agree": 4, "disagree": 0}, "on_each_pair's_order": {"agree": 4, "disagree": 0, "too_close_to_tell": 2}, "mean_difference": 2.35, "mean_absolute_difference_as_percent_of_the_mean_size": 44.8, "mean_absolute_difference_in_changes_between_members_as_percent_of_their_mean_size": 30.9}}}, {"quantity": "the formation energy of charge +3, in eV, with atoms exchanged with their elements and the Fermi level at the valence edge of GaN", "methods_and_checks": ["Plane-wave PAW DFT, with waves that fade out about a cutoff of 510 eV and end at 561, the one k-point (¼, ¼, ¼) and 0.01 eV of Gaussian smearing. The meta-GGA r²SCAN and the screened hybrid HSE06 each relaxed all the atoms, at a fixed lattice. Each cell is a periodic stack of 200 to 350 atoms or so, and a charge's images are corrected for in a model of layered dielectrics. Each charge has the lowest form that a search found near that site with the charge kept at the defect. Where a level lies outside the stack's gap, one of its charges is only metastable, and may lie several eV over a form that gives its carrier to the bands. A layer's band edges are calculated apart, in the same functional on a k-mesh, and lined up by the potential at its inner atoms. They are the bulk material's, and lack a thin layer's confinement, though a monolayer's are those of the lone sheet. A crystal's have r²SCAN's shift from spin–orbit coupling, which nothing else has, and a glass's lie in the tails of its bands. Against 10 measured levels of dangling bonds at Si and SiC under SiO₂, HSE06 was 0.58 eV off on average (28% of the gap). That failed our check, as it did no better between like cases than predicting no change. On Si its +1/0 levels were on average 0.31 eV too low (28%), and its 0/−1 levels 0.13 eV too high (12%). On SiC those of a C adatom over a second-layer C, which may not be the measured centre, were 2.01 eV too high (62%). Against 46 measured levels of main-group defects in bulk crystals, placed in the middle of such stacks' channels, HSE06 gave a value for 43, and was 0.13 eV off on average (7% of the gap). That missed our marks, but beat predicting no change between like cases. Against 24 measured levels of transition metals placed likewise, HSE06 was 0.18 eV off on average (13% of the gap). That passed our check. Against 7 measured valence offsets of heterojunctions, HSE06 was 0.12 eV off on average (23% of their size). That missed our marks, but beat predicting no change between like cases. HSE06's isotropic hyperfine couplings were a median of 22% from 9 measured ones. That missed our marks, but beat predicting no change between like cases."], "members": [{"member": "6.2 Å into the GaN from interface 1, the Ga face, (0001), of GaN under Al₀.₂₅Ga₀.₇₅N (at Ga85, which was bonded to four N)", "note": "In HSE06's charge +4, +3 and +2 a neighbouring N has moved into the vacant site and left its own, which makes another defect. So a level between such a charge and another joins two different defects. In charge +3 the atoms ended in different forms in HSE06 and r²SCAN, so part of their difference is one of structure. ", "HSE06": 5.29, "HISS": 5.01, "r²SCAN": 7.09}, {"member": "3.6 Å into the GaN from interface 1, the Ga face, (0001), of GaN under Al₀.₂₅Ga₀.₇₅N (at Ga127, which was bonded to four N)", "note": "In HSE06's charge +4, +3 and +2 a neighbouring N has moved into the vacant site and left its own, which makes another defect. So a level between such a charge and another joins two different defects. In HSE06 these atoms have left their sites in the clean stack, by up to 3.0 Å: in charge +4, N99. The energies and levels of such a charge include that rearrangement. In charge +4 the atoms ended in different forms in HSE06 and r²SCAN, so part of their difference is one of structure. ", "HSE06": 5.26, "HISS": 4.8, "r²SCAN": 7.06}, {"member": "1.0 Å into the GaN from interface 1, the Ga face, (0001), of GaN under Al₀.₂₅Ga₀.₇₅N (at Ga149, which was bonded to four N)", "note": "In HSE06's charge +3 and +2 a neighbouring N has moved into the vacant site and left its own, which makes another defect. So a level between such a charge and another joins two different defects.", "HSE06": 5.34, "HISS": 5.03, "r²SCAN": 7.19}, {"member": "1.6 Å into the Al₀.₂₅Ga₀.₇₅N from interface 1, the Ga face, (0001), of GaN under Al₀.₂₅Ga₀.₇₅N (at Ga182, which was bonded to four N)", "note": "In HSE06's charge +4, +3 and +2 a neighbouring N has moved into the vacant site and left its own, which makes another defect. So a level between such a charge and another joins two different defects.", "HSE06": 5.28, "HISS": 4.78, "r²SCAN": 7.11}, {"member": "4.2 Å into the Al₀.₂₅Ga₀.₇₅N from interface 1, the Ga face, (0001), of GaN under Al₀.₂₅Ga₀.₇₅N (at Ga223, which was bonded to four N)", "note": "In HSE06's charge +4, +3 and +2 a neighbouring N has moved into the vacant site and left its own, which makes another defect. So a level between such a charge and another joins two different defects. A cell of twice the area moves HSE06's energy of charge +4 by +0.18 eV and +3 by +0.18 eV, so the values aren't converged to better than that.", "HSE06": 5.42, "HISS": 4.9, "r²SCAN": 7.28}, {"member": "6.1 Å into the Al₀.₂₅Ga₀.₇₅N from interface 2, the N face, (000-1), of GaN against Al₀.₂₅Ga₀.₇₅N (at Ga246, which was bonded to four N)", "note": "Its own record counts from the other face of GaN, whose edge differs by +0.11 eV in HSE06. In HSE06's charge +4, +3 and +2 a neighbouring N has moved into the vacant site and left its own, which makes another defect. So a level between such a charge and another joins two different defects. In HSE06 these atoms have left their sites in the clean stack, by up to 3.4 Å: in charge +4, +3 and +2, N226. The energies and levels of such a charge include that rearrangement. A cell of twice the area moves HSE06's energy of charge +4 by +0.16 eV and +3 by +0.16 eV, so the values aren't converged to better than that.", "HSE06": 5.38, "HISS": 4.86, "r²SCAN": 7.23}], "agreement": {"margin": 0.05, "all methods": {"on_each_member's_sign": {"agree": 6, "disagree": 0}, "on_each_pair's_order": {"agree": 6, "disagree": 3, "too_close_to_tell": 6}}, "HISS against HSE06": {"on_each_member's_sign": {"agree": 6, "disagree": 0}, "on_each_pair's_order": {"agree": 6, "disagree": 3, "too_close_to_tell": 6}, "mean_difference": -0.432, "mean_absolute_difference_as_percent_of_the_mean_size": 8.1, "mean_absolute_difference_in_changes_between_members_as_percent_of_their_mean_size": 162.6}, "r²SCAN against HSE06": {"on_each_member's_sign": {"agree": 6, "disagree": 0}, "on_each_pair's_order": {"agree": 9, "disagree": 0, "too_close_to_tell": 6}, "mean_difference": 1.83, "mean_absolute_difference_as_percent_of_the_mean_size": 34.4, "mean_absolute_difference_in_changes_between_members_as_percent_of_their_mean_size": 40.9}}}, {"quantity": "the formation energy of charge +2, in eV, with atoms exchanged with their elements and the Fermi level at the valence edge of GaN", "methods_and_checks": ["Plane-wave PAW DFT, with waves that fade out about a cutoff of 510 eV and end at 561, the one k-point (¼, ¼, ¼) and 0.01 eV of Gaussian smearing. The meta-GGA r²SCAN and the screened hybrid HSE06 each relaxed all the atoms, at a fixed lattice. Each cell is a periodic stack of 200 to 350 atoms or so, and a charge's images are corrected for in a model of layered dielectrics. Each charge has the lowest form that a search found near that site with the charge kept at the defect. Where a level lies outside the stack's gap, one of its charges is only metastable, and may lie several eV over a form that gives its carrier to the bands. A layer's band edges are calculated apart, in the same functional on a k-mesh, and lined up by the potential at its inner atoms. They are the bulk material's, and lack a thin layer's confinement, though a monolayer's are those of the lone sheet. A crystal's have r²SCAN's shift from spin–orbit coupling, which nothing else has, and a glass's lie in the tails of its bands. Against 10 measured levels of dangling bonds at Si and SiC under SiO₂, HSE06 was 0.58 eV off on average (28% of the gap). That failed our check, as it did no better between like cases than predicting no change. On Si its +1/0 levels were on average 0.31 eV too low (28%), and its 0/−1 levels 0.13 eV too high (12%). On SiC those of a C adatom over a second-layer C, which may not be the measured centre, were 2.01 eV too high (62%). Against 46 measured levels of main-group defects in bulk crystals, placed in the middle of such stacks' channels, HSE06 gave a value for 43, and was 0.13 eV off on average (7% of the gap). That missed our marks, but beat predicting no change between like cases. Against 24 measured levels of transition metals placed likewise, HSE06 was 0.18 eV off on average (13% of the gap). That passed our check. Against 7 measured valence offsets of heterojunctions, HSE06 was 0.12 eV off on average (23% of their size). That missed our marks, but beat predicting no change between like cases. HSE06's isotropic hyperfine couplings were a median of 22% from 9 measured ones. That missed our marks, but beat predicting no change between like cases."], "members": [{"member": "6.2 Å into the GaN from interface 1, the Ga face, (0001), of GaN under Al₀.₂₅Ga₀.₇₅N (at Ga85, which was bonded to four N)", "note": "In HSE06's charge +4, +3 and +2 a neighbouring N has moved into the vacant site and left its own, which makes another defect. So a level between such a charge and another joins two different defects. In charge +3 the atoms ended in different forms in HSE06 and r²SCAN, so part of their difference is one of structure. ", "HSE06": 6.18, "HISS": 6.37, "r²SCAN": 7.42}, {"member": "3.6 Å into the GaN from interface 1, the Ga face, (0001), of GaN under Al₀.₂₅Ga₀.₇₅N (at Ga127, which was bonded to four N)", "note": "In HSE06's charge +4, +3 and +2 a neighbouring N has moved into the vacant site and left its own, which makes another defect. So a level between such a charge and another joins two different defects. In HSE06 these atoms have left their sites in the clean stack, by up to 3.0 Å: in charge +4, N99. The energies and levels of such a charge include that rearrangement. In charge +4 the atoms ended in different forms in HSE06 and r²SCAN, so part of their difference is one of structure. ", "HSE06": 6.19, "HISS": 6.37, "r²SCAN": 7.44}, {"member": "1.0 Å into the GaN from interface 1, the Ga face, (0001), of GaN under Al₀.₂₅Ga₀.₇₅N (at Ga149, which was bonded to four N)", "note": "In HSE06's charge +3 and +2 a neighbouring N has moved into the vacant site and left its own, which makes another defect. So a level between such a charge and another joins two different defects.", "HSE06": 6.27, "HISS": 6.44, "r²SCAN": 7.53}, {"member": "1.6 Å into the Al₀.₂₅Ga₀.₇₅N from interface 1, the Ga face, (0001), of GaN under Al₀.₂₅Ga₀.₇₅N (at Ga182, which was bonded to four N)", "note": "In HSE06's charge +4, +3 and +2 a neighbouring N has moved into the vacant site and left its own, which makes another defect. So a level between such a charge and another joins two different defects.", "HSE06": 6.28, "HISS": 6.12, "r²SCAN": 7.5}, {"member": "4.2 Å into the Al₀.₂₅Ga₀.₇₅N from interface 1, the Ga face, (0001), of GaN under Al₀.₂₅Ga₀.₇₅N (at Ga223, which was bonded to four N)", "note": "In HSE06's charge +4, +3 and +2 a neighbouring N has moved into the vacant site and left its own, which makes another defect. So a level between such a charge and another joins two different defects. A cell of twice the area moves HSE06's energy of charge +4 by +0.18 eV and +3 by +0.18 eV, so the values aren't converged to better than that.", "HSE06": 6.48, "HISS": 6.29, "r²SCAN": 7.73}, {"member": "6.1 Å into the Al₀.₂₅Ga₀.₇₅N from interface 2, the N face, (000-1), of GaN against Al₀.₂₅Ga₀.₇₅N (at Ga246, which was bonded to four N)", "note": "Its own record counts from the other face of GaN, whose edge differs by +0.11 eV in HSE06. In HSE06's charge +4, +3 and +2 a neighbouring N has moved into the vacant site and left its own, which makes another defect. So a level between such a charge and another joins two different defects. In HSE06 these atoms have left their sites in the clean stack, by up to 3.4 Å: in charge +4, +3 and +2, N226. The energies and levels of such a charge include that rearrangement. A cell of twice the area moves HSE06's energy of charge +4 by +0.16 eV and +3 by +0.16 eV, so the values aren't converged to better than that.", "HSE06": 6.46, "HISS": 6.28, "r²SCAN": 7.7}], "agreement": {"margin": 0.05, "all methods": {"on_each_member's_sign": {"agree": 6, "disagree": 0}, "on_each_pair's_order": {"agree": 4, "disagree": 8, "too_close_to_tell": 3}}, "HISS against HSE06": {"on_each_member's_sign": {"agree": 6, "disagree": 0}, "on_each_pair's_order": {"agree": 4, "disagree": 8, "too_close_to_tell": 3}, "mean_difference": 0.00167, "mean_absolute_difference_as_percent_of_the_mean_size": 2.8, "mean_absolute_difference_in_changes_between_members_as_percent_of_their_mean_size": 142.7}, "r²SCAN against HSE06": {"on_each_member's_sign": {"agree": 6, "disagree": 0}, "on_each_pair's_order": {"agree": 12, "disagree": 0, "too_close_to_tell": 3}, "mean_difference": 1.24, "mean_absolute_difference_as_percent_of_the_mean_size": 19.7, "mean_absolute_difference_in_changes_between_members_as_percent_of_their_mean_size": 10.3}}}, {"quantity": "the formation energy of charge +1, in eV, with atoms exchanged with their elements and the Fermi level at the valence edge of GaN", "methods_and_checks": ["Plane-wave PAW DFT, with waves that fade out about a cutoff of 510 eV and end at 561, the one k-point (¼, ¼, ¼) and 0.01 eV of Gaussian smearing. The meta-GGA r²SCAN and the screened hybrid HSE06 each relaxed all the atoms, at a fixed lattice. Each cell is a periodic stack of 200 to 350 atoms or so, and a charge's images are corrected for in a model of layered dielectrics. Each charge has the lowest form that a search found near that site with the charge kept at the defect. Where a level lies outside the stack's gap, one of its charges is only metastable, and may lie several eV over a form that gives its carrier to the bands. A layer's band edges are calculated apart, in the same functional on a k-mesh, and lined up by the potential at its inner atoms. They are the bulk material's, and lack a thin layer's confinement, though a monolayer's are those of the lone sheet. A crystal's have r²SCAN's shift from spin–orbit coupling, which nothing else has, and a glass's lie in the tails of its bands. Against 10 measured levels of dangling bonds at Si and SiC under SiO₂, HSE06 was 0.58 eV off on average (28% of the gap). That failed our check, as it did no better between like cases than predicting no change. On Si its +1/0 levels were on average 0.31 eV too low (28%), and its 0/−1 levels 0.13 eV too high (12%). On SiC those of a C adatom over a second-layer C, which may not be the measured centre, were 2.01 eV too high (62%). Against 46 measured levels of main-group defects in bulk crystals, placed in the middle of such stacks' channels, HSE06 gave a value for 43, and was 0.13 eV off on average (7% of the gap). That missed our marks, but beat predicting no change between like cases. Against 24 measured levels of transition metals placed likewise, HSE06 was 0.18 eV off on average (13% of the gap). That passed our check. Against 7 measured valence offsets of heterojunctions, HSE06 was 0.12 eV off on average (23% of their size). That missed our marks, but beat predicting no change between like cases. HSE06's isotropic hyperfine couplings were a median of 22% from 9 measured ones. That missed our marks, but beat predicting no change between like cases."], "members": [{"member": "6.2 Å into the GaN from interface 1, the Ga face, (0001), of GaN under Al₀.₂₅Ga₀.₇₅N (at Ga85, which was bonded to four N)", "note": "In HSE06's charge +4, +3 and +2 a neighbouring N has moved into the vacant site and left its own, which makes another defect. So a level between such a charge and another joins two different defects. In charge +3 the atoms ended in different forms in HSE06 and r²SCAN, so part of their difference is one of structure. ", "HSE06": 7.14, "HISS": 6.7, "r²SCAN": 7.39}, {"member": "3.6 Å into the GaN from interface 1, the Ga face, (0001), of GaN under Al₀.₂₅Ga₀.₇₅N (at Ga127, which was bonded to four N)", "note": "In HSE06's charge +4, +3 and +2 a neighbouring N has moved into the vacant site and left its own, which makes another defect. So a level between such a charge and another joins two different defects. In HSE06 these atoms have left their sites in the clean stack, by up to 3.0 Å: in charge +4, N99. The energies and levels of such a charge include that rearrangement. In charge +4 the atoms ended in different forms in HSE06 and r²SCAN, so part of their difference is one of structure. ", "HSE06": 7.14, "HISS": 6.69, "r²SCAN": 7.39}, {"member": "1.0 Å into the GaN from interface 1, the Ga face, (0001), of GaN under Al₀.₂₅Ga₀.₇₅N (at Ga149, which was bonded to four N)", "note": "In HSE06's charge +3 and +2 a neighbouring N has moved into the vacant site and left its own, which makes another defect. So a level between such a charge and another joins two different defects.", "HSE06": 7.14, "HISS": 6.69, "r²SCAN": 7.38}, {"member": "1.6 Å into the Al₀.₂₅Ga₀.₇₅N from interface 1, the Ga face, (0001), of GaN under Al₀.₂₅Ga₀.₇₅N (at Ga182, which was bonded to four N)", "note": "In HSE06's charge +4, +3 and +2 a neighbouring N has moved into the vacant site and left its own, which makes another defect. So a level between such a charge and another joins two different defects.", "HSE06": 7.14, "HISS": 6.68, "r²SCAN": 7.4}, {"member": "4.2 Å into the Al₀.₂₅Ga₀.₇₅N from interface 1, the Ga face, (0001), of GaN under Al₀.₂₅Ga₀.₇₅N (at Ga223, which was bonded to four N)", "note": "In HSE06's charge +4, +3 and +2 a neighbouring N has moved into the vacant site and left its own, which makes another defect. So a level between such a charge and another joins two different defects. A cell of twice the area moves HSE06's energy of charge +4 by +0.18 eV and +3 by +0.18 eV, so the values aren't converged to better than that.", "HSE06": 7.15, "HISS": 6.69, "r²SCAN": 7.42}, {"member": "6.1 Å into the Al₀.₂₅Ga₀.₇₅N from interface 2, the N face, (000-1), of GaN against Al₀.₂₅Ga₀.₇₅N (at Ga246, which was bonded to four N)", "note": "Its own record counts from the other face of GaN, whose edge differs by +0.11 eV in HSE06. In HSE06's charge +4, +3 and +2 a neighbouring N has moved into the vacant site and left its own, which makes another defect. So a level between such a charge and another joins two different defects. In HSE06 these atoms have left their sites in the clean stack, by up to 3.4 Å: in charge +4, +3 and +2, N226. The energies and levels of such a charge include that rearrangement. A cell of twice the area moves HSE06's energy of charge +4 by +0.16 eV and +3 by +0.16 eV, so the values aren't converged to better than that.", "HSE06": 7.13, "HISS": 6.66, "r²SCAN": 7.4}], "agreement": {"margin": 0.05, "all methods": {"on_each_member's_sign": {"agree": 6, "disagree": 0}, "on_each_pair's_order": {"agree": 0, "disagree": 0, "too_close_to_tell": 15}}, "HISS against HSE06": {"on_each_member's_sign": {"agree": 6, "disagree": 0}, "on_each_pair's_order": {"agree": 0, "disagree": 0, "too_close_to_tell": 15}, "mean_difference": -0.455, "mean_absolute_difference_as_percent_of_the_mean_size": 6.4, "mean_absolute_difference_in_changes_between_members_as_percent_of_their_mean_size": null}, "r²SCAN against HSE06": {"on_each_member's_sign": {"agree": 6, "disagree": 0}, "on_each_pair's_order": {"agree": 0, "disagree": 0, "too_close_to_tell": 15}, "mean_difference": 0.257, "mean_absolute_difference_as_percent_of_the_mean_size": 3.6, "mean_absolute_difference_in_changes_between_members_as_percent_of_their_mean_size": null}}}, {"quantity": "the formation energy of charge 0, in eV, with atoms exchanged with their elements", "methods_and_checks": ["Plane-wave PAW DFT, with waves that fade out about a cutoff of 510 eV and end at 561, the one k-point (¼, ¼, ¼) and 0.01 eV of Gaussian smearing. The meta-GGA r²SCAN and the screened hybrid HSE06 each relaxed all the atoms, at a fixed lattice. Each cell is a periodic stack of 200 to 350 atoms or so, and a charge's images are corrected for in a model of layered dielectrics. Each charge has the lowest form that a search found near that site with the charge kept at the defect. Where a level lies outside the stack's gap, one of its charges is only metastable, and may lie several eV over a form that gives its carrier to the bands. A layer's band edges are calculated apart, in the same functional on a k-mesh, and lined up by the potential at its inner atoms. They are the bulk material's, and lack a thin layer's confinement, though a monolayer's are those of the lone sheet. A crystal's have r²SCAN's shift from spin–orbit coupling, which nothing else has, and a glass's lie in the tails of its bands. Against 10 measured levels of dangling bonds at Si and SiC under SiO₂, HSE06 was 0.58 eV off on average (28% of the gap). That failed our check, as it did no better between like cases than predicting no change. On Si its +1/0 levels were on average 0.31 eV too low (28%), and its 0/−1 levels 0.13 eV too high (12%). On SiC those of a C adatom over a second-layer C, which may not be the measured centre, were 2.01 eV too high (62%). Against 46 measured levels of main-group defects in bulk crystals, placed in the middle of such stacks' channels, HSE06 gave a value for 43, and was 0.13 eV off on average (7% of the gap). That missed our marks, but beat predicting no change between like cases. Against 24 measured levels of transition metals placed likewise, HSE06 was 0.18 eV off on average (13% of the gap). That passed our check. Against 7 measured valence offsets of heterojunctions, HSE06 was 0.12 eV off on average (23% of their size). That missed our marks, but beat predicting no change between like cases. HSE06's isotropic hyperfine couplings were a median of 22% from 9 measured ones. That missed our marks, but beat predicting no change between like cases."], "members": [{"member": "6.2 Å into the GaN from interface 1, the Ga face, (0001), of GaN under Al₀.₂₅Ga₀.₇₅N (at Ga85, which was bonded to four N)", "note": "In HSE06's charge +4, +3 and +2 a neighbouring N has moved into the vacant site and left its own, which makes another defect. So a level between such a charge and another joins two different defects. In charge +3 the atoms ended in different forms in HSE06 and r²SCAN, so part of their difference is one of structure. ", "HSE06": 7.86, "HISS": 8.05, "r²SCAN": 7.45}, {"member": "3.6 Å into the GaN from interface 1, the Ga face, (0001), of GaN under Al₀.₂₅Ga₀.₇₅N (at Ga127, which was bonded to four N)", "note": "In HSE06's charge +4, +3 and +2 a neighbouring N has moved into the vacant site and left its own, which makes another defect. So a level between such a charge and another joins two different defects. In HSE06 these atoms have left their sites in the clean stack, by up to 3.0 Å: in charge +4, N99. The energies and levels of such a charge include that rearrangement. In charge +4 the atoms ended in different forms in HSE06 and r²SCAN, so part of their difference is one of structure. ", "HSE06": 7.85, "HISS": 8.01, "r²SCAN": 7.44}, {"member": "1.0 Å into the GaN from interface 1, the Ga face, (0001), of GaN under Al₀.₂₅Ga₀.₇₅N (at Ga149, which was bonded to four N)", "note": "In HSE06's charge +3 and +2 a neighbouring N has moved into the vacant site and left its own, which makes another defect. So a level between such a charge and another joins two different defects.", "HSE06": 7.83, "HISS": 8.02, "r²SCAN": 7.42}, {"member": "1.6 Å into the Al₀.₂₅Ga₀.₇₅N from interface 1, the Ga face, (0001), of GaN under Al₀.₂₅Ga₀.₇₅N (at Ga182, which was bonded to four N)", "note": "In HSE06's charge +4, +3 and +2 a neighbouring N has moved into the vacant site and left its own, which makes another defect. So a level between such a charge and another joins two different defects.", "HSE06": 7.82, "HISS": 8.1, "r²SCAN": 7.41}, {"member": "4.2 Å into the Al₀.₂₅Ga₀.₇₅N from interface 1, the Ga face, (0001), of GaN under Al₀.₂₅Ga₀.₇₅N (at Ga223, which was bonded to four N)", "note": "In HSE06's charge +4, +3 and +2 a neighbouring N has moved into the vacant site and left its own, which makes another defect. So a level between such a charge and another joins two different defects. A cell of twice the area moves HSE06's energy of charge +4 by +0.18 eV and +3 by +0.18 eV, so the values aren't converged to better than that.", "HSE06": 7.84, "HISS": 8.12, "r²SCAN": 7.44}, {"member": "6.1 Å into the Al₀.₂₅Ga₀.₇₅N from interface 2, the N face, (000-1), of GaN against Al₀.₂₅Ga₀.₇₅N (at Ga246, which was bonded to four N)", "note": "Its own record counts from the other face of GaN, whose edge differs by +0.11 eV in HSE06. In HSE06's charge +4, +3 and +2 a neighbouring N has moved into the vacant site and left its own, which makes another defect. So a level between such a charge and another joins two different defects. In HSE06 these atoms have left their sites in the clean stack, by up to 3.4 Å: in charge +4, +3 and +2, N226. The energies and levels of such a charge include that rearrangement. A cell of twice the area moves HSE06's energy of charge +4 by +0.16 eV and +3 by +0.16 eV, so the values aren't converged to better than that.", "HSE06": 7.85, "HISS": 8.12, "r²SCAN": 7.44}], "agreement": {"margin": 0.05, "all methods": {"on_each_member's_sign": {"agree": 6, "disagree": 0}, "on_each_pair's_order": {"agree": 0, "disagree": 0, "too_close_to_tell": 15}}, "HISS against HSE06": {"on_each_member's_sign": {"agree": 6, "disagree": 0}, "on_each_pair's_order": {"agree": 0, "disagree": 0, "too_close_to_tell": 15}, "mean_difference": 0.228, "mean_absolute_difference_as_percent_of_the_mean_size": 2.9, "mean_absolute_difference_in_changes_between_members_as_percent_of_their_mean_size": null}, "r²SCAN against HSE06": {"on_each_member's_sign": {"agree": 6, "disagree": 0}, "on_each_pair's_order": {"agree": 0, "disagree": 0, "too_close_to_tell": 15}, "mean_difference": -0.408, "mean_absolute_difference_as_percent_of_the_mean_size": 5.2, "mean_absolute_difference_in_changes_between_members_as_percent_of_their_mean_size": null}}}, {"quantity": "the formation energy of charge −1, in eV, with atoms exchanged with their elements and the Fermi level at the valence edge of GaN", "methods_and_checks": ["Plane-wave PAW DFT, with waves that fade out about a cutoff of 510 eV and end at 561, the one k-point (¼, ¼, ¼) and 0.01 eV of Gaussian smearing. The meta-GGA r²SCAN and the screened hybrid HSE06 each relaxed all the atoms, at a fixed lattice. Each cell is a periodic stack of 200 to 350 atoms or so, and a charge's images are corrected for in a model of layered dielectrics. Each charge has the lowest form that a search found near that site with the charge kept at the defect. Where a level lies outside the stack's gap, one of its charges is only metastable, and may lie several eV over a form that gives its carrier to the bands. A layer's band edges are calculated apart, in the same functional on a k-mesh, and lined up by the potential at its inner atoms. They are the bulk material's, and lack a thin layer's confinement, though a monolayer's are those of the lone sheet. A crystal's have r²SCAN's shift from spin–orbit coupling, which nothing else has, and a glass's lie in the tails of its bands. Against 10 measured levels of dangling bonds at Si and SiC under SiO₂, HSE06 was 0.58 eV off on average (28% of the gap). That failed our check, as it did no better between like cases than predicting no change. On Si its +1/0 levels were on average 0.31 eV too low (28%), and its 0/−1 levels 0.13 eV too high (12%). On SiC those of a C adatom over a second-layer C, which may not be the measured centre, were 2.01 eV too high (62%). Against 46 measured levels of main-group defects in bulk crystals, placed in the middle of such stacks' channels, HSE06 gave a value for 43, and was 0.13 eV off on average (7% of the gap). That missed our marks, but beat predicting no change between like cases. Against 24 measured levels of transition metals placed likewise, HSE06 was 0.18 eV off on average (13% of the gap). That passed our check. Against 7 measured valence offsets of heterojunctions, HSE06 was 0.12 eV off on average (23% of their size). That missed our marks, but beat predicting no change between like cases. HSE06's isotropic hyperfine couplings were a median of 22% from 9 measured ones. That missed our marks, but beat predicting no change between like cases."], "members": [{"member": "6.2 Å into the GaN from interface 1, the Ga face, (0001), of GaN under Al₀.₂₅Ga₀.₇₅N (at Ga85, which was bonded to four N)", "note": "In HSE06's charge +4, +3 and +2 a neighbouring N has moved into the vacant site and left its own, which makes another defect. So a level between such a charge and another joins two different defects. In charge +3 the atoms ended in different forms in HSE06 and r²SCAN, so part of their difference is one of structure. ", "HSE06": 9.25, "HISS": 9.79, "r²SCAN": 8.4}, {"member": "3.6 Å into the GaN from interface 1, the Ga face, (0001), of GaN under Al₀.₂₅Ga₀.₇₅N (at Ga127, which was bonded to four N)", "note": "In HSE06's charge +4, +3 and +2 a neighbouring N has moved into the vacant site and left its own, which makes another defect. So a level between such a charge and another joins two different defects. In HSE06 these atoms have left their sites in the clean stack, by up to 3.0 Å: in charge +4, N99. The energies and levels of such a charge include that rearrangement. In charge +4 the atoms ended in different forms in HSE06 and r²SCAN, so part of their difference is one of structure. ", "HSE06": 9.24, "HISS": 9.78, "r²SCAN": 8.39}, {"member": "1.0 Å into the GaN from interface 1, the Ga face, (0001), of GaN under Al₀.₂₅Ga₀.₇₅N (at Ga149, which was bonded to four N)", "note": "In HSE06's charge +3 and +2 a neighbouring N has moved into the vacant site and left its own, which makes another defect. So a level between such a charge and another joins two different defects.", "HSE06": 9.21, "HISS": 9.75, "r²SCAN": 8.36}, {"member": "1.6 Å into the Al₀.₂₅Ga₀.₇₅N from interface 1, the Ga face, (0001), of GaN under Al₀.₂₅Ga₀.₇₅N (at Ga182, which was bonded to four N)", "note": "In HSE06's charge +4, +3 and +2 a neighbouring N has moved into the vacant site and left its own, which makes another defect. So a level between such a charge and another joins two different defects.", "HSE06": 9.21, "HISS": 9.76, "r²SCAN": 8.33}, {"member": "4.2 Å into the Al₀.₂₅Ga₀.₇₅N from interface 1, the Ga face, (0001), of GaN under Al₀.₂₅Ga₀.₇₅N (at Ga223, which was bonded to four N)", "note": "In HSE06's charge +4, +3 and +2 a neighbouring N has moved into the vacant site and left its own, which makes another defect. So a level between such a charge and another joins two different defects. A cell of twice the area moves HSE06's energy of charge +4 by +0.18 eV and +3 by +0.18 eV, so the values aren't converged to better than that.", "HSE06": 9.25, "HISS": 9.8, "r²SCAN": 8.38}, {"member": "6.1 Å into the Al₀.₂₅Ga₀.₇₅N from interface 2, the N face, (000-1), of GaN against Al₀.₂₅Ga₀.₇₅N (at Ga246, which was bonded to four N)", "note": "Its own record counts from the other face of GaN, whose edge differs by +0.11 eV in HSE06. In HSE06's charge +4, +3 and +2 a neighbouring N has moved into the vacant site and left its own, which makes another defect. So a level between such a charge and another joins two different defects. In HSE06 these atoms have left their sites in the clean stack, by up to 3.4 Å: in charge +4, +3 and +2, N226. The energies and levels of such a charge include that rearrangement. A cell of twice the area moves HSE06's energy of charge +4 by +0.16 eV and +3 by +0.16 eV, so the values aren't converged to better than that.", "HSE06": 9.27, "HISS": 9.83, "r²SCAN": 8.41}], "agreement": {"margin": 0.05, "all methods": {"on_each_member's_sign": {"agree": 6, "disagree": 0}, "on_each_pair's_order": {"agree": 1, "disagree": 0, "too_close_to_tell": 14}}, "HISS against HSE06": {"on_each_member's_sign": {"agree": 6, "disagree": 0}, "on_each_pair's_order": {"agree": 2, "disagree": 0, "too_close_to_tell": 13}, "mean_difference": 0.547, "mean_absolute_difference_as_percent_of_the_mean_size": 5.9, "mean_absolute_difference_in_changes_between_members_as_percent_of_their_mean_size": null}, "r²SCAN against HSE06": {"on_each_member's_sign": {"agree": 6, "disagree": 0}, "on_each_pair's_order": {"agree": 1, "disagree": 0, "too_close_to_tell": 14}, "mean_difference": -0.86, "mean_absolute_difference_as_percent_of_the_mean_size": 9.3, "mean_absolute_difference_in_changes_between_members_as_percent_of_their_mean_size": null}}}, {"quantity": "the formation energy of charge −2, in eV, with atoms exchanged with their elements and the Fermi level at the valence edge of GaN", "methods_and_checks": ["Plane-wave PAW DFT, with waves that fade out about a cutoff of 510 eV and end at 561, the one k-point (¼, ¼, ¼) and 0.01 eV of Gaussian smearing. The meta-GGA r²SCAN and the screened hybrid HSE06 each relaxed all the atoms, at a fixed lattice. Each cell is a periodic stack of 200 to 350 atoms or so, and a charge's images are corrected for in a model of layered dielectrics. Each charge has the lowest form that a search found near that site with the charge kept at the defect. Where a level lies outside the stack's gap, one of its charges is only metastable, and may lie several eV over a form that gives its carrier to the bands. A layer's band edges are calculated apart, in the same functional on a k-mesh, and lined up by the potential at its inner atoms. They are the bulk material's, and lack a thin layer's confinement, though a monolayer's are those of the lone sheet. A crystal's have r²SCAN's shift from spin–orbit coupling, which nothing else has, and a glass's lie in the tails of its bands. Against 10 measured levels of dangling bonds at Si and SiC under SiO₂, HSE06 was 0.58 eV off on average (28% of the gap). That failed our check, as it did no better between like cases than predicting no change. On Si its +1/0 levels were on average 0.31 eV too low (28%), and its 0/−1 levels 0.13 eV too high (12%). On SiC those of a C adatom over a second-layer C, which may not be the measured centre, were 2.01 eV too high (62%). Against 46 measured levels of main-group defects in bulk crystals, placed in the middle of such stacks' channels, HSE06 gave a value for 43, and was 0.13 eV off on average (7% of the gap). That missed our marks, but beat predicting no change between like cases. Against 24 measured levels of transition metals placed likewise, HSE06 was 0.18 eV off on average (13% of the gap). That passed our check. Against 7 measured valence offsets of heterojunctions, HSE06 was 0.12 eV off on average (23% of their size). That missed our marks, but beat predicting no change between like cases. HSE06's isotropic hyperfine couplings were a median of 22% from 9 measured ones. That missed our marks, but beat predicting no change between like cases."], "members": [{"member": "6.2 Å into the GaN from interface 1, the Ga face, (0001), of GaN under Al₀.₂₅Ga₀.₇₅N (at Ga85, which was bonded to four N)", "note": "In HSE06's charge +4, +3 and +2 a neighbouring N has moved into the vacant site and left its own, which makes another defect. So a level between such a charge and another joins two different defects. In charge +3 the atoms ended in different forms in HSE06 and r²SCAN, so part of their difference is one of structure. ", "HSE06": 11.07, "HISS": 12.06, "r²SCAN": 9.74}, {"member": "3.6 Å into the GaN from interface 1, the Ga face, (0001), of GaN under Al₀.₂₅Ga₀.₇₅N (at Ga127, which was bonded to four N)", "note": "In HSE06's charge +4, +3 and +2 a neighbouring N has moved into the vacant site and left its own, which makes another defect. So a level between such a charge and another joins two different defects. In HSE06 these atoms have left their sites in the clean stack, by up to 3.0 Å: in charge +4, N99. The energies and levels of such a charge include that rearrangement. In charge +4 the atoms ended in different forms in HSE06 and r²SCAN, so part of their difference is one of structure. ", "HSE06": 11.06, "HISS": 12.06, "r²SCAN": 9.73}, {"member": "1.0 Å into the GaN from interface 1, the Ga face, (0001), of GaN under Al₀.₂₅Ga₀.₇₅N (at Ga149, which was bonded to four N)", "note": "In HSE06's charge +3 and +2 a neighbouring N has moved into the vacant site and left its own, which makes another defect. So a level between such a charge and another joins two different defects.", "HSE06": 11.03, "HISS": 12.04, "r²SCAN": 9.69}, {"member": "1.6 Å into the Al₀.₂₅Ga₀.₇₅N from interface 1, the Ga face, (0001), of GaN under Al₀.₂₅Ga₀.₇₅N (at Ga182, which was bonded to four N)", "note": "In HSE06's charge +4, +3 and +2 a neighbouring N has moved into the vacant site and left its own, which makes another defect. So a level between such a charge and another joins two different defects.", "HSE06": 10.94, "HISS": 11.94, "r²SCAN": 9.61}, {"member": "4.2 Å into the Al₀.₂₅Ga₀.₇₅N from interface 1, the Ga face, (0001), of GaN under Al₀.₂₅Ga₀.₇₅N (at Ga223, which was bonded to four N)", "note": "In HSE06's charge +4, +3 and +2 a neighbouring N has moved into the vacant site and left its own, which makes another defect. So a level between such a charge and another joins two different defects. A cell of twice the area moves HSE06's energy of charge +4 by +0.18 eV and +3 by +0.18 eV, so the values aren't converged to better than that.", "HSE06": 11.01, "HISS": 12.0, "r²SCAN": 9.69}, {"member": "6.1 Å into the Al₀.₂₅Ga₀.₇₅N from interface 2, the N face, (000-1), of GaN against Al₀.₂₅Ga₀.₇₅N (at Ga246, which was bonded to four N)", "note": "Its own record counts from the other face of GaN, whose edge differs by +0.11 eV in HSE06. In HSE06's charge +4, +3 and +2 a neighbouring N has moved into the vacant site and left its own, which makes another defect. So a level between such a charge and another joins two different defects. In HSE06 these atoms have left their sites in the clean stack, by up to 3.4 Å: in charge +4, +3 and +2, N226. The energies and levels of such a charge include that rearrangement. A cell of twice the area moves HSE06's energy of charge +4 by +0.16 eV and +3 by +0.16 eV, so the values aren't converged to better than that.", "HSE06": 11.06, "HISS": 12.04, "r²SCAN": 9.73}], "agreement": {"margin": 0.05, "all methods": {"on_each_member's_sign": {"agree": 6, "disagree": 0}, "on_each_pair's_order": {"agree": 5, "disagree": 0, "too_close_to_tell": 10}}, "HISS against HSE06": {"on_each_member's_sign": {"agree": 6, "disagree": 0}, "on_each_pair's_order": {"agree": 6, "disagree": 0, "too_close_to_tell": 9}, "mean_difference": 0.995, "mean_absolute_difference_as_percent_of_the_mean_size": 9.0, "mean_absolute_difference_in_changes_between_members_as_percent_of_their_mean_size": 22.9}, "r²SCAN against HSE06": {"on_each_member's_sign": {"agree": 6, "disagree": 0}, "on_each_pair's_order": {"agree": 5, "disagree": 0, "too_close_to_tell": 10}, "mean_difference": -1.33, "mean_absolute_difference_as_percent_of_the_mean_size": 12.1, "mean_absolute_difference_in_changes_between_members_as_percent_of_their_mean_size": 12.0}}}, {"quantity": "the formation energy of charge −3, in eV, with atoms exchanged with their elements and the Fermi level at the valence edge of GaN", "methods_and_checks": ["Plane-wave PAW DFT, with waves that fade out about a cutoff of 510 eV and end at 561, the one k-point (¼, ¼, ¼) and 0.01 eV of Gaussian smearing. The meta-GGA r²SCAN and the screened hybrid HSE06 each relaxed all the atoms, at a fixed lattice. Each cell is a periodic stack of 200 to 350 atoms or so, and a charge's images are corrected for in a model of layered dielectrics. Each charge has the lowest form that a search found near that site with the charge kept at the defect. Where a level lies outside the stack's gap, one of its charges is only metastable, and may lie several eV over a form that gives its carrier to the bands. A layer's band edges are calculated apart, in the same functional on a k-mesh, and lined up by the potential at its inner atoms. They are the bulk material's, and lack a thin layer's confinement, though a monolayer's are those of the lone sheet. A crystal's have r²SCAN's shift from spin–orbit coupling, which nothing else has, and a glass's lie in the tails of its bands. Against 10 measured levels of dangling bonds at Si and SiC under SiO₂, HSE06 was 0.58 eV off on average (28% of the gap). That failed our check, as it did no better between like cases than predicting no change. On Si its +1/0 levels were on average 0.31 eV too low (28%), and its 0/−1 levels 0.13 eV too high (12%). On SiC those of a C adatom over a second-layer C, which may not be the measured centre, were 2.01 eV too high (62%). Against 46 measured levels of main-group defects in bulk crystals, placed in the middle of such stacks' channels, HSE06 gave a value for 43, and was 0.13 eV off on average (7% of the gap). That missed our marks, but beat predicting no change between like cases. Against 24 measured levels of transition metals placed likewise, HSE06 was 0.18 eV off on average (13% of the gap). That passed our check. Against 7 measured valence offsets of heterojunctions, HSE06 was 0.12 eV off on average (23% of their size). That missed our marks, but beat predicting no change between like cases. HSE06's isotropic hyperfine couplings were a median of 22% from 9 measured ones. That missed our marks, but beat predicting no change between like cases."], "members": [{"member": "6.2 Å into the GaN from interface 1, the Ga face, (0001), of GaN under Al₀.₂₅Ga₀.₇₅N (at Ga85, which was bonded to four N)", "note": "In HSE06's charge +4, +3 and +2 a neighbouring N has moved into the vacant site and left its own, which makes another defect. So a level between such a charge and another joins two different defects. In charge +3 the atoms ended in different forms in HSE06 and r²SCAN, so part of their difference is one of structure. ", "HSE06": 13.3, "HISS": 14.76, "r²SCAN": 11.49}, {"member": "3.6 Å into the GaN from interface 1, the Ga face, (0001), of GaN under Al₀.₂₅Ga₀.₇₅N (at Ga127, which was bonded to four N)", "note": "In HSE06's charge +4, +3 and +2 a neighbouring N has moved into the vacant site and left its own, which makes another defect. So a level between such a charge and another joins two different defects. In HSE06 these atoms have left their sites in the clean stack, by up to 3.0 Å: in charge +4, N99. The energies and levels of such a charge include that rearrangement. In charge +4 the atoms ended in different forms in HSE06 and r²SCAN, so part of their difference is one of structure. ", "HSE06": 13.27, "HISS": 14.76, "r²SCAN": 11.47}, {"member": "1.0 Å into the GaN from interface 1, the Ga face, (0001), of GaN under Al₀.₂₅Ga₀.₇₅N (at Ga149, which was bonded to four N)", "note": "In HSE06's charge +3 and +2 a neighbouring N has moved into the vacant site and left its own, which makes another defect. So a level between such a charge and another joins two different defects.", "HSE06": 13.24, "HISS": 14.74, "r²SCAN": 11.43}, {"member": "1.6 Å into the Al₀.₂₅Ga₀.₇₅N from interface 1, the Ga face, (0001), of GaN under Al₀.₂₅Ga₀.₇₅N (at Ga182, which was bonded to four N)", "note": "In HSE06's charge +4, +3 and +2 a neighbouring N has moved into the vacant site and left its own, which makes another defect. So a level between such a charge and another joins two different defects.", "HSE06": 13.16, "HISS": 14.65, "r²SCAN": 11.35}, {"member": "4.2 Å into the Al₀.₂₅Ga₀.₇₅N from interface 1, the Ga face, (0001), of GaN under Al₀.₂₅Ga₀.₇₅N (at Ga223, which was bonded to four N)", "note": "In HSE06's charge +4, +3 and +2 a neighbouring N has moved into the vacant site and left its own, which makes another defect. So a level between such a charge and another joins two different defects. A cell of twice the area moves HSE06's energy of charge +4 by +0.18 eV and +3 by +0.18 eV, so the values aren't converged to better than that.", "HSE06": 13.19, "HISS": 14.67, "r²SCAN": 11.38}, {"member": "6.1 Å into the Al₀.₂₅Ga₀.₇₅N from interface 2, the N face, (000-1), of GaN against Al₀.₂₅Ga₀.₇₅N (at Ga246, which was bonded to four N)", "note": "Its own record counts from the other face of GaN, whose edge differs by +0.11 eV in HSE06. In HSE06's charge +4, +3 and +2 a neighbouring N has moved into the vacant site and left its own, which makes another defect. So a level between such a charge and another joins two different defects. In HSE06 these atoms have left their sites in the clean stack, by up to 3.4 Å: in charge +4, +3 and +2, N226. The energies and levels of such a charge include that rearrangement. A cell of twice the area moves HSE06's energy of charge +4 by +0.16 eV and +3 by +0.16 eV, so the values aren't converged to better than that.", "HSE06": 13.26, "HISS": 14.73, "r²SCAN": 11.45}], "agreement": {"margin": 0.05, "all methods": {"on_each_member's_sign": {"agree": 6, "disagree": 0}, "on_each_pair's_order": {"agree": 7, "disagree": 0, "too_close_to_tell": 8}}, "HISS against HSE06": {"on_each_member's_sign": {"agree": 6, "disagree": 0}, "on_each_pair's_order": {"agree": 7, "disagree": 0, "too_close_to_tell": 8}, "mean_difference": 1.48, "mean_absolute_difference_as_percent_of_the_mean_size": 11.2, "mean_absolute_difference_in_changes_between_members_as_percent_of_their_mean_size": 28.1}, "r²SCAN against HSE06": {"on_each_member's_sign": {"agree": 6, "disagree": 0}, "on_each_pair's_order": {"agree": 8, "disagree": 0, "too_close_to_tell": 7}, "mean_difference": -1.81, "mean_absolute_difference_as_percent_of_the_mean_size": 13.7, "mean_absolute_difference_in_changes_between_members_as_percent_of_their_mean_size": 5.2}}}]}